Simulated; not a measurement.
{"material": "Li in Rh at 900 K", "family": "solutes at the grain boundaries of liners, plugs and other chip metals", "design": {"metal": "Rh", "solute": "Li", "kelvin": 900}, "subject": "A solute's segregation to high-angle grain boundaries of a metal", "method": "The DFT code: r²SCAN with PAW at 420 eV and Gaussian smearing of 0.2 eV, extrapolated to none, with spin where the host is Co, and a starting spin on solutes that may keep one. One solute lies in a crystal of 96 to 128 atoms, or at one of three high-angle boundaries in a periodic bicrystal of 80 to 112. The learned potential PET-OMat (or PET-MAD, for Ti, and for O and F in Co, Mo and W) picks up to four sites at each, and DFT relaxes them. The boundaries' widths, the harmonic vibrations and the thermal expansion come from such a potential. White and Coghlan's isotherm combines the sites. Each energy is corrected, from DFT's stress, for the strain that the cell would release if the grain could swell or the boundary widen. The boundary's stiffness is the potential's.", "check_against_measurements": {"summary": "No usable free energy of one solute was found measured in any of these metals, so the checks are on others. On fourteen pairs in Cu, Ni, Al, Pt and Nb, the change between two solutes was 0.28 eV off, against 0.46 for predicting no change, and on ten in Fe it was 0.55 against 0.35, mostly since P and S were 1.1 and 0.7 eV too strong, with nearly every large change in the right direction. The measured values were about 0.6 of ours, so the error grows with the strength. Four pairs in hcp metals were checked, which is too few for a verdict. Ca and Y in Mg (−0.37 and −0.25 eV) were near the −0.32 and −0.27 that we derived from single boundaries' profiles (Mouhib 2024, whose own value from the peak is about −0.16, and Robson 2016). Co and Cr in Zr were too strong by 1.2 and 0.5 eV, against tracer diffusion's −0.07 and 0 (Corvalán Moya 2007), and the cause is unchecked. In an as-grown Ru film, which needn't be at equilibrium, one impurity that segregates in our calculation wasn't enriched at the boundaries (Wang and co-workers). Nothing checks the deepest site or the added volume, and the clean boundaries' energies, which the reports print, failed a check against hot metals, by threefold in W and Mo.", "properties": {"free energy of segregation to the boundaries": {"bar": "unchecked", "least_change_taken_as_resolved": "0.7 eV"}}, "failed": {"a clean boundary's energy": "an error in a change of 0.60 in the logarithm, against a bar of 0.30 and 0.50 for predicting no change"}}, "limits": "Three ordered boundaries stand for a polycrystal's. The sites fill independently, so solutes neither attract nor repel one another, beyond their own images 5 to 10 Å away. Whether the solute would dissolve or precipitate isn't tested. A site is set aside if the boundary rebuilds around it and stays so without the solute. In the small cell one grain can slide about 1 Å towards a solute. Such sites are kept, and their number is rough. A solute with no preference comes out near −0.05 eV, since the sites that are counted can make several monolayers. The boundaries in Ti, hcp Co and Au include twins or other boundaries of low energy, since some that are more general rebuild in the potential. r²SCAN in the DFT code gives hcp Co a fault of −75 mJ/m², against a measured 27 (Korner 1983), and magnetises Pd, which is held nonmagnetic here. The causes are unchecked. A solute with spin starts from one state in each cell, and no lower one is sought. In test cells of non-magnetic metals, of which only Cu's had a grain boundary, other starts lowered none by more than 0.13 eV, except Co in Au (0.7 eV). At the twist boundaries of Ti and hcp Co, the k-mesh lacks some of the cell's symmetry along its long axis, which the DFT code may warn of. The effect wasn't measured.", "values": [{"property": "volume that one dissolved atom adds", "value": -1.896, "unit": "Å³"}, {"property": "free energy of segregation to the boundaries", "value": -0.223, "unit": "eV"}, {"property": "segregation energy at the deepest site that was calculated", "value": -0.276, "unit": "eV"}], "free_energy_of_segregation_eV_by_kelvin": {"400": -0.214, "500": -0.213, "600": -0.214, "700": -0.216, "800": -0.219, "900": -0.223}, "report": "Rh is fcc here, with a = 3.800 Å and a bulk modulus of 282 GPa.\nIn the grain, Li (in place of one Rh, 12 neighbours at 2.67 Å and the next at 3.78) changes the volume by -1.90 Å³, or -14% of one Rh atom's. The learned potential PET-OMat relaxed that cell, and r²SCAN relaxed it further.\nThe energy to move one Li from the grain to each site, without vibrations, so that a negative one attracts it. The learned potential PET-OMat picked and first relaxed these sites, and r²SCAN in the DFT code relaxed them further wherever its forces asked for that. A site's number names a place in that clean boundary, and is the same for every solute in this metal. Its count can take in other sites that are nearly alike.\n  Σ5(210) tilt, clean 1.48 J/m² at 0 K:\n    -0.27 eV, counted as 6.2 sites/nm² (in place of one Rh, 0.1 Å from site 1, with like sites only 2.37 Å apart, 10 neighbours at 2.33–2.87 Å and the next at 3.61)\n    -0.24 eV, counted as 6.2 sites/nm² (in place of one Rh, 0.0 Å from site 2, 12 neighbours at 2.80–2.84 Å and the next at 3.80)\n    -0.22 eV, counted as 6.2 sites/nm² (interstitial, 11 neighbours at 2.26–3.11 Å and the next at 3.74)\n  Σ9(221) tilt, clean 1.19 J/m² at 0 K:\n    -0.15 eV, counted as 9.2 sites/nm² (in place of one Rh, 0.1 Å from site 2, with like sites only 2.69 Å apart, 10 neighbours at 2.47–2.77 Å and the next at 3.21)\n    -0.06 eV, counted as 9.2 sites/nm² (in place of one Rh, 0.1 Å from site 3, with like sites only 2.69 Å apart, 12 neighbours at 2.62–3.18 Å and the next at 3.63)\n    -0.01 eV, counted as 9.2 sites/nm² (in place of one Rh, 0.1 Å from site 4, with like sites only 2.69 Å apart, 11 neighbours at 2.61–2.75 Å and the next at 3.64)\n    +0.26 eV, counted as 9.2 sites/nm² (interstitial, with like sites only 2.69 Å apart, 8 neighbours at 2.17–2.48 Å and the next at 3.33)\n  Σ5(100) twist, clean 1.22 J/m² at 0 K:\n    -0.28 eV, counted as 5.5 sites/nm² (in place of one Rh, 0.0 Å from site 2, 12 neighbours at 2.74–2.78 Å and the next at 3.77)\n    -0.18 eV, counted as 22.2 sites/nm² (in place of one Rh, 0.1 Å from site 1, with like sites only 2.46 Å apart, 10 neighbours at 2.43–2.77 Å and the next at 3.37)\n    -0.09 eV, counted as 22.2 sites/nm² (in place of one Rh, 0.0 Å from site 3, with like sites only 2.67 Å apart, 12 neighbours at 2.61–2.78 Å and the next at 3.72)\nTo the three boundaries together, at 900 K and a quarter of a monolayer, the free energy of segregation is -0.22 eV. It would be -0.24 without the vibrations and thermal expansion, which are the learned potential's, on the structures that it relaxed.", "cells": [{"cell": "clean grain", "k_mesh": [6, 6, 6], "energy_eV": -692849.3279165209, "stress_GPa": [[-0.2297, 0.0, -0.0], [0.0, -0.2297, 0.0], [-0.0, 0.0, -0.2297]], "total_site_moment_bohr_magnetons": 0.0, "start_made_by": "the ideal lattice", "start_angstrom": {"symbols": ["Rh", "Rh", "Rh", "Rh", "Rh", "Rh", "Rh", "Rh", "Rh", "Rh", "Rh", "Rh", "Rh", "Rh", "Rh", "Rh", "Rh", "Rh", "Rh", "Rh", "Rh", "Rh", "Rh", "Rh", "Rh", "Rh", "Rh", "Rh", "Rh", "Rh", "Rh", "Rh", "Rh", "Rh", "Rh", "Rh", "Rh", "Rh", "Rh", "Rh", "Rh", "Rh", "Rh", "Rh", "Rh", "Rh", "Rh", "Rh", "Rh", "Rh", "Rh", "Rh", "Rh", "Rh", "Rh", "Rh", "Rh", "Rh", "Rh", "Rh", "Rh", "Rh", "Rh", "Rh", "Rh", "Rh", "Rh", "Rh", "Rh", "Rh", "Rh", "Rh", "Rh", "Rh", "Rh", "Rh", "Rh", "Rh", "Rh", "Rh", "Rh", "Rh", "Rh", "Rh", "Rh", "Rh", "Rh", "Rh", "Rh", "Rh", "Rh", "Rh", "Rh", "Rh", "Rh", "Rh", "Rh", "Rh", "Rh", "Rh", "Rh", "Rh", "Rh", "Rh", "Rh", "Rh", "Rh", "Rh"], "cell": [[11.3991, 0.0, 0.0], [0.0, 11.3991, 0.0], [0.0, 0.0, 11.3991]], "positions": [[0.0, 0.0, 0.0], [0.0, 1.89985, 1.89985], [1.89985, 0.0, 1.89985], [1.89985, 1.89985, 0.0], [0.0, 0.0, 3.7997], [0.0, 1.89985, 5.69955], [1.89985, 0.0, 5.69955], [1.89985, 1.89985, 3.7997], [0.0, 0.0, 7.5994], [0.0, 1.89985, 9.49925], [1.89985, 0.0, 9.49925], [1.89985, 1.89985, 7.5994], [0.0, 3.7997, 0.0], [0.0, 5.69955, 1.89985], [1.89985, 3.7997, 1.89985], [1.89985, 5.69955, 0.0], [0.0, 3.7997, 3.7997], [0.0, 5.69955, 5.69955], [1.89985, 3.7997, 5.69955], [1.89985, 5.69955, 3.7997], [0.0, 3.7997, 7.5994], [0.0, 5.69955, 9.49925], [1.89985, 3.7997, 9.49925], [1.89985, 5.69955, 7.5994], [0.0, 7.5994, 0.0], [0.0, 9.49925, 1.89985], [1.89985, 7.5994, 1.89985], [1.89985, 9.49925, 0.0], [0.0, 7.5994, 3.7997], [0.0, 9.49925, 5.69955], [1.89985, 7.5994, 5.69955], [1.89985, 9.49925, 3.7997], [0.0, 7.5994, 7.5994], [0.0, 9.49925, 9.49925], [1.89985, 7.5994, 9.49925], [1.89985, 9.49925, 7.5994], [3.7997, 0.0, 0.0], [3.7997, 1.89985, 1.89985], [5.69955, 0.0, 1.89985], [5.69955, 1.89985, 0.0], [3.7997, 0.0, 3.7997], [3.7997, 1.89985, 5.69955], [5.69955, 0.0, 5.69955], [5.69955, 1.89985, 3.7997], [3.7997, 0.0, 7.5994], [3.7997, 1.89985, 9.49925], [5.69955, 0.0, 9.49925], [5.69955, 1.89985, 7.5994], [3.7997, 3.7997, 0.0], [3.7997, 5.69955, 1.89985], [5.69955, 3.7997, 1.89985], [5.69955, 5.69955, 0.0], [3.7997, 3.7997, 3.7997], [3.7997, 5.69955, 5.69955], [5.69955, 3.7997, 5.69955], [5.69955, 5.69955, 3.7997], [3.7997, 3.7997, 7.5994], [3.7997, 5.69955, 9.49925], [5.69955, 3.7997, 9.49925], [5.69955, 5.69955, 7.5994], [3.7997, 7.5994, 0.0], [3.7997, 9.49925, 1.89985], [5.69955, 7.5994, 1.89985], [5.69955, 9.49925, 0.0], [3.7997, 7.5994, 3.7997], [3.7997, 9.49925, 5.69955], [5.69955, 7.5994, 5.69955], [5.69955, 9.49925, 3.7997], [3.7997, 7.5994, 7.5994], [3.7997, 9.49925, 9.49925], [5.69955, 7.5994, 9.49925], [5.69955, 9.49925, 7.5994], [7.5994, 0.0, 0.0], [7.5994, 1.89985, 1.89985], [9.49925, 0.0, 1.89985], [9.49925, 1.89985, 0.0], [7.5994, 0.0, 3.7997], [7.5994, 1.89985, 5.69955], [9.49925, 0.0, 5.69955], [9.49925, 1.89985, 3.7997], [7.5994, 0.0, 7.5994], [7.5994, 1.89985, 9.49925], [9.49925, 0.0, 9.49925], [9.49925, 1.89985, 7.5994], [7.5994, 3.7997, 0.0], [7.5994, 5.69955, 1.89985], [9.49925, 3.7997, 1.89985], [9.49925, 5.69955, 0.0], [7.5994, 3.7997, 3.7997], [7.5994, 5.69955, 5.69955], [9.49925, 3.7997, 5.69955], [9.49925, 5.69955, 3.7997], [7.5994, 3.7997, 7.5994], [7.5994, 5.69955, 9.49925], [9.49925, 3.7997, 9.49925], [9.49925, 5.69955, 7.5994], [7.5994, 7.5994, 0.0], [7.5994, 9.49925, 1.89985], [9.49925, 7.5994, 1.89985], [9.49925, 9.49925, 0.0], [7.5994, 7.5994, 3.7997], [7.5994, 9.49925, 5.69955], [9.49925, 7.5994, 5.69955], [9.49925, 9.49925, 3.7997], [7.5994, 7.5994, 7.5994], [7.5994, 9.49925, 9.49925], [9.49925, 7.5994, 9.49925], [9.49925, 9.49925, 7.5994]]}, "relaxed_by_dft_angstrom": {"symbols": ["Rh", "Rh", "Rh", "Rh", "Rh", "Rh", "Rh", "Rh", "Rh", "Rh", "Rh", "Rh", "Rh", "Rh", "Rh", "Rh", "Rh", "Rh", "Rh", "Rh", "Rh", "Rh", "Rh", "Rh", "Rh", "Rh", "Rh", "Rh", "Rh", "Rh", "Rh", "Rh", "Rh", "Rh", "Rh", "Rh", "Rh", "Rh", "Rh", "Rh", "Rh", "Rh", "Rh", "Rh", "Rh", "Rh", "Rh", "Rh", "Rh", "Rh", "Rh", "Rh", "Rh", "Rh", "Rh", "Rh", "Rh", "Rh", "Rh", "Rh", "Rh", "Rh", "Rh", "Rh", "Rh", "Rh", "Rh", "Rh", "Rh", "Rh", "Rh", "Rh", "Rh", "Rh", "Rh", "Rh", "Rh", "Rh", "Rh", "Rh", "Rh", "Rh", "Rh", "Rh", "Rh", "Rh", "Rh", "Rh", "Rh", "Rh", "Rh", "Rh", "Rh", "Rh", "Rh", "Rh", "Rh", "Rh", "Rh", "Rh", "Rh", "Rh", "Rh", "Rh", "Rh", "Rh", "Rh", "Rh"], "cell": [[11.3991, 0.0, 0.0], [0.0, 11.3991, 0.0], [0.0, 0.0, 11.3991]], "positions": [[-0.0, -0.0, -0.0], [-0.0, 1.89985, 1.89985], [1.89985, -0.0, 1.89985], [1.89985, 1.89985, -0.0], [-0.0, -0.0, 3.7997], [-0.0, 1.89985, 5.69955], [1.89985, -0.0, 5.69955], [1.89985, 1.89985, 3.7997], [-0.0, -0.0, 7.5994], [-0.0, 1.89985, 9.49925], [1.89985, -0.0, 9.49925], [1.89985, 1.89985, 7.5994], [-0.0, 3.7997, -0.0], [-0.0, 5.69955, 1.89985], [1.89985, 3.7997, 1.89985], [1.89985, 5.69955, -0.0], [-0.0, 3.7997, 3.7997], [-0.0, 5.69955, 5.69955], [1.89985, 3.7997, 5.69955], [1.89985, 5.69955, 3.7997], [-0.0, 3.7997, 7.5994], [-0.0, 5.69955, 9.49925], [1.89985, 3.7997, 9.49925], [1.89985, 5.69955, 7.5994], [-0.0, 7.5994, -0.0], [-0.0, 9.49925, 1.89985], [1.89985, 7.5994, 1.89985], [1.89985, 9.49925, -0.0], [-0.0, 7.5994, 3.7997], [-0.0, 9.49925, 5.69955], [1.89985, 7.5994, 5.69955], [1.89985, 9.49925, 3.7997], [-0.0, 7.5994, 7.5994], [-0.0, 9.49925, 9.49925], [1.89985, 7.5994, 9.49925], [1.89985, 9.49925, 7.5994], [3.7997, -0.0, -0.0], [3.7997, 1.89985, 1.89985], [5.69955, -0.0, 1.89985], [5.69955, 1.89985, -0.0], [3.7997, -0.0, 3.7997], [3.7997, 1.89985, 5.69955], [5.69955, -0.0, 5.69955], [5.69955, 1.89985, 3.7997], [3.7997, -0.0, 7.5994], [3.7997, 1.89985, 9.49925], [5.69955, -0.0, 9.49925], [5.69955, 1.89985, 7.5994], [3.7997, 3.7997, -0.0], [3.7997, 5.69955, 1.89985], [5.69955, 3.7997, 1.89985], [5.69955, 5.69955, -0.0], [3.7997, 3.7997, 3.7997], [3.7997, 5.69955, 5.69955], [5.69955, 3.7997, 5.69955], [5.69955, 5.69955, 3.7997], [3.7997, 3.7997, 7.5994], [3.7997, 5.69955, 9.49925], [5.69955, 3.7997, 9.49925], [5.69955, 5.69955, 7.5994], [3.7997, 7.5994, -0.0], [3.7997, 9.49925, 1.89985], [5.69955, 7.5994, 1.89985], [5.69955, 9.49925, -0.0], [3.7997, 7.5994, 3.7997], [3.7997, 9.49925, 5.69955], [5.69955, 7.5994, 5.69955], [5.69955, 9.49925, 3.7997], [3.7997, 7.5994, 7.5994], [3.7997, 9.49925, 9.49925], [5.69955, 7.5994, 9.49925], [5.69955, 9.49925, 7.5994], [7.5994, -0.0, -0.0], [7.5994, 1.89985, 1.89985], [9.49925, -0.0, 1.89985], [9.49925, 1.89985, -0.0], [7.5994, -0.0, 3.7997], [7.5994, 1.89985, 5.69955], [9.49925, -0.0, 5.69955], [9.49925, 1.89985, 3.7997], [7.5994, -0.0, 7.5994], [7.5994, 1.89985, 9.49925], [9.49925, -0.0, 9.49925], [9.49925, 1.89985, 7.5994], [7.5994, 3.7997, -0.0], [7.5994, 5.69955, 1.89985], [9.49925, 3.7997, 1.89985], [9.49925, 5.69955, -0.0], [7.5994, 3.7997, 3.7997], [7.5994, 5.69955, 5.69955], [9.49925, 3.7997, 5.69955], [9.49925, 5.69955, 3.7997], [7.5994, 3.7997, 7.5994], [7.5994, 5.69955, 9.49925], [9.49925, 3.7997, 9.49925], [9.49925, 5.69955, 7.5994], [7.5994, 7.5994, -0.0], [7.5994, 9.49925, 1.89985], [9.49925, 7.5994, 1.89985], [9.49925, 9.49925, -0.0], [7.5994, 7.5994, 3.7997], [7.5994, 9.49925, 5.69955], [9.49925, 7.5994, 5.69955], [9.49925, 9.49925, 3.7997], [7.5994, 7.5994, 7.5994], [7.5994, 9.49925, 9.49925], [9.49925, 7.5994, 9.49925], [9.49925, 9.49925, 7.5994]]}}, {"cell": "grain with one Li", "site": "in place of one Rh, 12 neighbours at 2.67 Å and the next at 3.78", "energy_from_the_grain_eV": 0.0, "k_mesh": [6, 6, 6], "energy_eV": -686639.3841544655, "stress_GPa": [[0.1314, 0.0, -0.0], [0.0, 0.1314, -0.0], [-0.0, -0.0, 0.1314]], "total_site_moment_bohr_magnetons": 0.0, "start_made_by": "relaxation in the learned potential PET-OMat", "start_angstrom": {"symbols": ["Li", "Rh", "Rh", "Rh", "Rh", "Rh", "Rh", "Rh", "Rh", "Rh", "Rh", "Rh", "Rh", "Rh", "Rh", "Rh", "Rh", "Rh", "Rh", "Rh", "Rh", "Rh", "Rh", "Rh", "Rh", "Rh", "Rh", "Rh", "Rh", "Rh", "Rh", "Rh", "Rh", "Rh", "Rh", "Rh", "Rh", "Rh", "Rh", "Rh", "Rh", "Rh", "Rh", "Rh", "Rh", "Rh", "Rh", "Rh", "Rh", "Rh", "Rh", "Rh", "Rh", "Rh", "Rh", "Rh", "Rh", "Rh", "Rh", "Rh", "Rh", "Rh", "Rh", "Rh", "Rh", "Rh", "Rh", "Rh", "Rh", "Rh", "Rh", "Rh", "Rh", "Rh", "Rh", "Rh", "Rh", "Rh", "Rh", "Rh", "Rh", "Rh", "Rh", "Rh", "Rh", "Rh", "Rh", "Rh", "Rh", "Rh", "Rh", "Rh", "Rh", "Rh", "Rh", "Rh", "Rh", "Rh", "Rh", "Rh", "Rh", "Rh", "Rh", "Rh", "Rh", "Rh", "Rh", "Rh"], "cell": [[11.3991, 0.0, 0.0], [0.0, 11.3991, 0.0], [0.0, 0.0, 11.3991]], "positions": [[0.001142, 0.002503, 0.005775], [0.001142, 1.896469, 1.899741], [1.895107, 0.002503, 1.899741], [1.895107, 1.896469, 0.005775], [0.001142, 0.002503, 3.78844], [0.001142, 1.901212, 5.705325], [1.89985, 0.002503, 5.705325], [1.900313, 1.901674, 3.802646], [0.001142, 0.002503, 7.62221], [0.001142, 1.896469, 9.51091], [1.895107, 0.002503, 9.51091], [1.900313, 1.901674, 7.608004], [0.001142, 3.785168, 0.005775], [0.001142, 5.702053, 1.904484], [1.900313, 3.799374, 1.904946], [1.89985, 5.702053, 0.005775], [0.001142, 3.804118, 3.80739], [0.001142, 5.702053, 5.705325], [1.903123, 3.802858, 5.705325], [1.903123, 5.702053, 3.80613], [0.001142, 3.804118, 7.60326], [0.001142, 5.702053, 9.506166], [1.900313, 3.799374, 9.505704], [1.903123, 5.702053, 7.60452], [0.001142, 7.618939, 0.005775], [0.001142, 9.507638, 1.899741], [1.900313, 7.604732, 1.904946], [1.895107, 9.507638, 0.005775], [0.001142, 7.599988, 3.80739], [0.001142, 9.502894, 5.705325], [1.903123, 7.601248, 5.705325], [1.900313, 9.502432, 3.802646], [0.001142, 7.599988, 7.60326], [0.001142, 9.507638, 9.51091], [1.900313, 7.604732, 9.505704], [1.900313, 9.502432, 7.608004], [3.783806, 0.002503, 0.005775], [3.798013, 1.901674, 1.904946], [5.700692, 0.002503, 1.904484], [5.700692, 1.901212, 0.005775], [3.802757, 0.002503, 3.80739], [3.801497, 1.904485, 5.705325], [5.700692, 0.002503, 5.705325], [5.700692, 1.904485, 3.80613], [3.802757, 0.002503, 7.60326], [3.798013, 1.901674, 9.505704], [5.700692, 0.002503, 9.506166], [5.700692, 1.904485, 7.60452], [3.802757, 3.804118, 0.005775], [3.801497, 5.702053, 1.907757], [5.700692, 3.802858, 1.907757], [5.700692, 5.702053, 0.005775], [3.799629, 3.800991, 3.804263], [3.802477, 5.702053, 5.705325], [5.700692, 3.803839, 5.705325], [5.700692, 5.702053, 3.807111], [3.799629, 3.800991, 7.606388], [3.801497, 5.702053, 9.502893], [5.700692, 3.802858, 9.502893], [5.700692, 5.702053, 7.603539], [3.802757, 7.599988, 0.005775], [3.798013, 9.502432, 1.904946], [5.700692, 7.601248, 1.907757], [5.700692, 9.502894, 0.005775], [3.799629, 7.603116, 3.804263], [3.801497, 9.499621, 5.705325], [5.700692, 7.600267, 5.705325], [5.700692, 9.499621, 3.80613], [3.799629, 7.603116, 7.606388], [3.798013, 9.502432, 9.505704], [5.700692, 7.601248, 9.502893], [5.700692, 9.499621, 7.60452], [7.617577, 0.002503, 0.005775], [7.603371, 1.901674, 1.904946], [9.506276, 0.002503, 1.899741], [9.506276, 1.896469, 0.005775], [7.598626, 0.002503, 3.80739], [7.599886, 1.904485, 5.705325], [9.501533, 0.002503, 5.705325], [9.50107, 1.901674, 3.802646], [7.598626, 0.002503, 7.60326], [7.603371, 1.901674, 9.505704], [9.506276, 0.002503, 9.51091], [9.50107, 1.901674, 7.608004], [7.598626, 3.804118, 0.005775], [7.599886, 5.702053, 1.907757], [9.50107, 3.799374, 1.904946], [9.501533, 5.702053, 0.005775], [7.601754, 3.800991, 3.804263], [7.598906, 5.702053, 5.705325], [9.49826, 3.802858, 5.705325], [9.49826, 5.702053, 3.80613], [7.601754, 3.800991, 7.606388], [7.599886, 5.702053, 9.502893], [9.50107, 3.799374, 9.505704], [9.49826, 5.702053, 7.60452], [7.598626, 7.599988, 0.005775], [7.603371, 9.502432, 1.904946], [9.50107, 7.604732, 1.904946], [9.506276, 9.507638, 0.005775], [7.601754, 7.603116, 3.804263], [7.599886, 9.499621, 5.705325], [9.49826, 7.601248, 5.705325], [9.50107, 9.502432, 3.802646], [7.601754, 7.603116, 7.606388], [7.603371, 9.502432, 9.505704], [9.50107, 7.604732, 9.505704], [9.50107, 9.502432, 7.608004]]}, "relaxed_by_dft_angstrom": {"symbols": ["Li", "Rh", "Rh", "Rh", "Rh", "Rh", "Rh", "Rh", "Rh", "Rh", "Rh", "Rh", "Rh", "Rh", "Rh", "Rh", "Rh", "Rh", "Rh", "Rh", "Rh", "Rh", "Rh", "Rh", "Rh", "Rh", "Rh", "Rh", "Rh", "Rh", "Rh", "Rh", "Rh", "Rh", "Rh", "Rh", "Rh", "Rh", "Rh", "Rh", "Rh", "Rh", "Rh", "Rh", "Rh", "Rh", "Rh", "Rh", "Rh", "Rh", "Rh", "Rh", "Rh", "Rh", "Rh", "Rh", "Rh", "Rh", "Rh", "Rh", "Rh", "Rh", "Rh", "Rh", "Rh", "Rh", "Rh", "Rh", "Rh", "Rh", "Rh", "Rh", "Rh", "Rh", "Rh", "Rh", "Rh", "Rh", "Rh", "Rh", "Rh", "Rh", "Rh", "Rh", "Rh", "Rh", "Rh", "Rh", "Rh", "Rh", "Rh", "Rh", "Rh", "Rh", "Rh", "Rh", "Rh", "Rh", "Rh", "Rh", "Rh", "Rh", "Rh", "Rh", "Rh", "Rh", "Rh", "Rh"], "cell": [[11.3991, 0.0, 0.0], [0.0, 11.3991, 0.0], [0.0, 0.0, 11.3991]], "positions": [[0.001142, 0.002503, 0.005775], [0.001142, 1.893226, 1.896498], [1.891865, 0.002503, 1.896498], [1.891865, 1.893226, 0.005775], [0.001142, 0.002503, 3.786283], [0.001142, 1.901118, 5.705325], [1.899756, 0.002503, 5.705325], [1.899976, 1.901337, 3.802086], [0.001142, 0.002503, 7.624367], [0.001142, 1.893226, 9.514152], [1.891865, 0.002503, 9.514152], [1.899976, 1.901337, 7.608564], [0.001142, 3.783011, 0.005775], [0.001142, 5.702053, 1.90439], [1.899976, 3.798814, 1.904609], [1.899756, 5.702053, 0.005775], [0.001142, 3.806389, 3.809661], [0.001142, 5.702053, 5.705325], [1.903532, 3.802302, 5.705325], [1.903532, 5.702053, 3.805574], [0.001142, 3.806389, 7.600989], [0.001142, 5.702053, 9.50626], [1.899976, 3.798814, 9.506041], [1.903532, 5.702053, 7.605076], [0.001142, 7.621095, 0.005775], [0.001142, 9.51088, 1.896498], [1.899976, 7.605292, 1.904609], [1.891865, 9.51088, 0.005775], [0.001142, 7.597717, 3.809661], [0.001142, 9.502988, 5.705325], [1.903532, 7.601804, 5.705325], [1.899976, 9.502769, 3.802086], [0.001142, 7.597717, 7.600989], [0.001142, 9.51088, 9.514152], [1.899976, 7.605292, 9.506041], [1.899976, 9.502769, 7.608564], [3.78165, 0.002503, 0.005775], [3.797453, 1.901337, 1.904609], [5.700692, 0.002503, 1.90439], [5.700692, 1.901118, 0.005775], [3.805028, 0.002503, 3.809661], [3.800941, 1.904894, 5.705325], [5.700692, 0.002503, 5.705325], [5.700692, 1.904894, 3.805574], [3.805028, 0.002503, 7.600989], [3.797453, 1.901337, 9.506041], [5.700692, 0.002503, 9.50626], [5.700692, 1.904894, 7.605076], [3.805028, 3.806389, 0.005775], [3.800941, 5.702053, 1.908166], [5.700692, 3.802302, 1.908166], [5.700692, 5.702053, 0.005775], [3.798644, 3.800005, 3.803277], [3.801929, 5.702053, 5.705325], [5.700692, 3.80329, 5.705325], [5.700692, 5.702053, 3.806562], [3.798644, 3.800005, 7.607373], [3.800941, 5.702053, 9.502485], [5.700692, 3.802302, 9.502485], [5.700692, 5.702053, 7.604088], [3.805028, 7.597717, 0.005775], [3.797453, 9.502769, 1.904609], [5.700692, 7.601804, 1.908166], [5.700692, 9.502988, 0.005775], [3.798644, 7.604101, 3.803277], [3.800941, 9.499213, 5.705325], [5.700692, 7.600816, 5.705325], [5.700692, 9.499213, 3.805574], [3.798644, 7.604101, 7.607373], [3.797453, 9.502769, 9.506041], [5.700692, 7.601804, 9.502485], [5.700692, 9.499213, 7.605076], [7.619734, 0.002503, 0.005775], [7.603931, 1.901337, 1.904609], [9.509518, 0.002503, 1.896498], [9.509518, 1.893226, 0.005775], [7.596356, 0.002503, 3.809661], [7.600443, 1.904894, 5.705325], [9.501627, 0.002503, 5.705325], [9.501408, 1.901337, 3.802086], [7.596356, 0.002503, 7.600989], [7.603931, 1.901337, 9.506041], [9.509518, 0.002503, 9.514152], [9.501408, 1.901337, 7.608564], [7.596356, 3.806389, 0.005775], [7.600443, 5.702053, 1.908166], [9.501408, 3.798814, 1.904609], [9.501627, 5.702053, 0.005775], [7.602739, 3.800005, 3.803277], [7.599454, 5.702053, 5.705325], [9.497851, 3.802302, 5.705325], [9.497851, 5.702053, 3.805574], [7.602739, 3.800005, 7.607373], [7.600443, 5.702053, 9.502485], [9.501408, 3.798814, 9.506041], [9.497851, 5.702053, 7.605076], [7.596356, 7.597717, 0.005775], [7.603931, 9.502769, 1.904609], [9.501408, 7.605292, 1.904609], [9.509518, 9.51088, 0.005775], [7.602739, 7.604101, 3.803277], [7.600443, 9.499213, 5.705325], [9.497851, 7.601804, 5.705325], [9.501408, 9.502769, 3.802086], [7.602739, 7.604101, 7.607373], [7.603931, 9.502769, 9.506041], [9.501408, 7.605292, 9.506041], [9.501408, 9.502769, 7.608564]]}}, {"cell": "clean Σ5(210) tilt boundary", "k_mesh": [4, 4, 2], "energy_eV": -564531.9694971903, "stress_GPa": [[2.7026, -0.0021, 0.0071], [-0.0021, 3.1722, 0.1587], [0.0071, 0.1587, -0.5658]], "total_site_moment_bohr_magnetons": 0.0, "start_made_by": "relaxation in the learned potential PET-OMat", "start_angstrom": {"symbols": ["Rh", "Rh", "Rh", "Rh", "Rh", "Rh", "Rh", "Rh", "Rh", "Rh", "Rh", "Rh", "Rh", "Rh", "Rh", "Rh", "Rh", "Rh", "Rh", "Rh", "Rh", "Rh", "Rh", "Rh", "Rh", "Rh", "Rh", "Rh", "Rh", "Rh", "Rh", "Rh", "Rh", "Rh", "Rh", "Rh", "Rh", "Rh", "Rh", "Rh", "Rh", "Rh", "Rh", "Rh", "Rh", "Rh", "Rh", "Rh", "Rh", "Rh", "Rh", "Rh", "Rh", "Rh", "Rh", "Rh", "Rh", "Rh", "Rh", "Rh", "Rh", "Rh", "Rh", "Rh", "Rh", "Rh", "Rh", "Rh", "Rh", "Rh", "Rh", "Rh", "Rh", "Rh", "Rh", "Rh", "Rh", "Rh", "Rh", "Rh", "Rh", "Rh", "Rh", "Rh", "Rh", "Rh", "Rh", "Rh"], "cell": [[7.5994, 0.0, 0.0], [0.0, 8.496387, -0.0], [1.89985, 0.849639, 19.427952]], "positions": [[7.596911, 0.836506, 15.005157], [1.896369, 2.531126, 16.192965], [7.596736, 4.255372, 16.850908], [7.596202, 1.684321, 17.705224], [1.896916, 3.423591, 18.623136], [9.496201, 0.852896, 19.439225], [1.896686, 1.680757, 0.827361], [3.796801, 3.420027, 1.745274], [3.796267, 0.848975, 2.59959], [1.897233, 2.573221, 3.257532], [1.896242, 8.516035, 4.44534], [1.897138, 2.530826, 13.818688], [3.796963, 4.25387, 13.189652], [7.596602, 1.695828, 12.287103], [1.897002, 3.428411, 11.379844], [1.896753, 0.853775, 10.612865], [7.596351, 2.552174, 9.725249], [1.896849, 4.250572, 8.837632], [1.896601, 1.675936, 8.070653], [3.7964, 3.408519, 7.163394], [7.59604, 0.850477, 6.260846], [1.896464, 2.573521, 5.631809], [1.897361, 5.0847, 15.005157], [3.796219, 6.77932, 16.192965], [1.897186, 8.503566, 16.850908], [1.896652, 5.932514, 17.705224], [3.796766, 7.671784, 18.623136], [3.796651, 5.10109, 19.439225], [3.796536, 5.928951, 0.827361], [5.696651, 7.668221, 1.745274], [5.696117, 5.097169, 2.59959], [3.797083, 6.821415, 3.257532], [3.796092, 4.267841, 4.44534], [3.796988, 6.77902, 13.818688], [5.696813, 8.502064, 13.189652], [1.897052, 5.944022, 12.287103], [3.796852, 7.676605, 11.379844], [3.796603, 5.101969, 10.612865], [1.896801, 6.800368, 9.725249], [3.796699, 8.498766, 8.837632], [3.796451, 5.92413, 8.070653], [5.69625, 7.656713, 7.163394], [1.89649, 5.098671, 6.260846], [3.796314, 6.821715, 5.631809], [3.797211, 0.836506, 15.005157], [5.696069, 2.531126, 16.192965], [3.797036, 4.255372, 16.850908], [3.796502, 1.684321, 17.705224], [5.696616, 3.423591, 18.623136], [5.696501, 0.852896, 19.439225], [5.696386, 1.680757, 0.827361], [7.596501, 3.420027, 1.745274], [7.595967, 0.848975, 2.59959], [5.696933, 2.573221, 3.257532], [5.695942, 8.516035, 4.44534], [5.696838, 2.530826, 13.818688], [7.596663, 4.25387, 13.189652], [3.796902, 1.695828, 12.287103], [5.696702, 3.428411, 11.379844], [5.696453, 0.853775, 10.612865], [3.796651, 2.552174, 9.725249], [5.696549, 4.250572, 8.837632], [5.696301, 1.675936, 8.070653], [7.5961, 3.408519, 7.163394], [3.79634, 0.850477, 6.260846], [5.696164, 2.573521, 5.631809], [5.697061, 5.0847, 15.005157], [7.595919, 6.77932, 16.192965], [5.696886, 8.503566, 16.850908], [5.696352, 5.932514, 17.705224], [7.596466, 7.671784, 18.623136], [7.596351, 5.10109, 19.439225], [7.596236, 5.928951, 0.827361], [1.896951, 7.668221, 1.745274], [1.896417, 5.097169, 2.59959], [7.596783, 6.821415, 3.257532], [7.595792, 4.267841, 4.44534], [7.596688, 6.77902, 13.818688], [1.897113, 8.502064, 13.189652], [5.696752, 5.944022, 12.287103], [7.596552, 7.676605, 11.379844], [7.596303, 5.101969, 10.612865], [5.696501, 6.800368, 9.725249], [7.596399, 8.498766, 8.837632], [7.596151, 5.92413, 8.070653], [1.89655, 7.656713, 7.163394], [5.69619, 5.098671, 6.260846], [7.596014, 6.821715, 5.631809]]}, "relaxed_by_dft_angstrom": {"symbols": ["Rh", "Rh", "Rh", "Rh", "Rh", "Rh", "Rh", "Rh", "Rh", "Rh", "Rh", "Rh", "Rh", "Rh", "Rh", "Rh", "Rh", "Rh", "Rh", "Rh", "Rh", "Rh", "Rh", "Rh", "Rh", "Rh", "Rh", "Rh", "Rh", "Rh", "Rh", "Rh", "Rh", "Rh", "Rh", "Rh", "Rh", "Rh", "Rh", "Rh", "Rh", "Rh", "Rh", "Rh", "Rh", "Rh", "Rh", "Rh", "Rh", "Rh", "Rh", "Rh", "Rh", "Rh", "Rh", "Rh", "Rh", "Rh", "Rh", "Rh", "Rh", "Rh", "Rh", "Rh", "Rh", "Rh", "Rh", "Rh", "Rh", "Rh", "Rh", "Rh", "Rh", "Rh", "Rh", "Rh", "Rh", "Rh", "Rh", "Rh", "Rh", "Rh", "Rh", "Rh", "Rh", "Rh", "Rh", "Rh"], "cell": [[7.5994, 0.0, 0.0], [0.0, 8.496387, 0.0], [1.89985, 0.849639, 19.427952]], "positions": [[7.595962, 0.841296, 15.005958], [1.896758, 2.525566, 16.189626], [7.596158, 4.248913, 16.848943], [7.596286, 1.689015, 17.716174], [1.896842, 3.413995, 18.619415], [9.496201, 0.852897, 19.439225], [1.896761, 1.690352, 0.831082], [3.796716, 3.415333, 1.734323], [3.796845, 0.855435, 2.601555], [1.896845, 2.578782, 3.260871], [1.89719, 8.511245, 4.444539], [1.896626, 2.529513, 13.820144], [3.796508, 4.249525, 13.188499], [7.596105, 1.703137, 12.272318], [1.896562, 3.425291, 11.381947], [1.896592, 0.853884, 10.609467], [7.596351, 2.552174, 9.725249], [1.89701, 4.250464, 8.84103], [1.89704, 1.679057, 8.068551], [3.796898, 3.40121, 7.178179], [7.596494, 0.854823, 6.261998], [1.896976, 2.574835, 5.630353], [1.896412, 5.08949, 15.005958], [3.796608, 6.773759, 16.189626], [1.896608, 8.497106, 16.848943], [1.896736, 5.937208, 17.716174], [3.796692, 7.662189, 18.619415], [3.796651, 5.10109, 19.439225], [3.796611, 5.938546, 0.831082], [5.696566, 7.663527, 1.734323], [5.696695, 5.103628, 2.601555], [3.796695, 6.826975, 3.260871], [3.79704, 4.263051, 4.444539], [3.796476, 6.777706, 13.820144], [5.696358, 8.497718, 13.188499], [1.896555, 5.951331, 12.272318], [3.796412, 7.673484, 11.381947], [3.796442, 5.102077, 10.609467], [1.896801, 6.800367, 9.725249], [3.79686, 8.498657, 8.84103], [3.79689, 5.92725, 8.068551], [5.696748, 7.649404, 7.178179], [1.896944, 5.103017, 6.261998], [3.796826, 6.823028, 5.630353], [3.796262, 0.841296, 15.005958], [5.696458, 2.525566, 16.189626], [3.796458, 4.248913, 16.848943], [3.796586, 1.689015, 17.716174], [5.696542, 3.413995, 18.619415], [5.696501, 0.852897, 19.439225], [5.696461, 1.690352, 0.831082], [7.596416, 3.415333, 1.734323], [7.596545, 0.855435, 2.601555], [5.696545, 2.578782, 3.260871], [5.69689, 8.511245, 4.444539], [5.696326, 2.529513, 13.820144], [7.596208, 4.249525, 13.188499], [3.796405, 1.703137, 12.272318], [5.696262, 3.425291, 11.381947], [5.696292, 0.853884, 10.609467], [3.796651, 2.552174, 9.725249], [5.69671, 4.250464, 8.84103], [5.69674, 1.679057, 8.068551], [7.596598, 3.40121, 7.178179], [3.796794, 0.854823, 6.261998], [5.696676, 2.574835, 5.630353], [5.696112, 5.08949, 15.005958], [7.596308, 6.773759, 16.189626], [5.696308, 8.497106, 16.848943], [5.696436, 5.937208, 17.716174], [7.596392, 7.662189, 18.619415], [7.596351, 5.10109, 19.439225], [7.596311, 5.938546, 0.831082], [1.896866, 7.663527, 1.734323], [1.896995, 5.103628, 2.601555], [7.596395, 6.826975, 3.260871], [7.59674, 4.263051, 4.444539], [7.596176, 6.777706, 13.820144], [1.896658, 8.497718, 13.188499], [5.696255, 5.951331, 12.272318], [7.596112, 7.673484, 11.381947], [7.596142, 5.102077, 10.609467], [5.696501, 6.800367, 9.725249], [7.59656, 8.498657, 8.84103], [7.59659, 5.92725, 8.068551], [1.897048, 7.649404, 7.178179], [5.696644, 5.103017, 6.261998], [7.596526, 6.823028, 5.630353]]}}, {"cell": "Σ5(210) tilt boundary with one Li", "site": "in place of one Rh, 0.1 Å from site 1, with like sites only 2.37 Å apart, 10 neighbours at 2.33–2.87 Å and the next at 3.61", "energy_from_the_grain_eV": -0.27, "k_mesh": [4, 4, 2], "energy_eV": -558322.2811368353, "stress_GPa": [[3.1027, -0.002, 0.0021], [-0.002, 3.4747, 0.0794], [0.0021, 0.0794, 0.7318]], "total_site_moment_bohr_magnetons": 0.0, "start_made_by": "relaxation in the learned potential PET-OMat", "start_angstrom": {"symbols": ["Rh", "Rh", "Rh", "Rh", "Rh", "Rh", "Rh", "Rh", "Rh", "Rh", "Rh", "Rh", "Rh", "Rh", "Rh", "Rh", "Rh", "Rh", "Rh", "Rh", "Rh", "Rh", "Rh", "Rh", "Rh", "Rh", "Rh", "Rh", "Rh", "Rh", "Rh", "Rh", "Rh", "Rh", "Rh", "Rh", "Rh", "Rh", "Rh", "Rh", "Rh", "Rh", "Rh", "Rh", "Rh", "Rh", "Rh", "Rh", "Rh", "Rh", "Rh", "Rh", "Rh", "Rh", "Rh", "Rh", "Rh", "Rh", "Rh", "Rh", "Rh", "Rh", "Rh", "Rh", "Rh", "Rh", "Rh", "Rh", "Rh", "Rh", "Rh", "Rh", "Rh", "Rh", "Rh", "Li", "Rh", "Rh", "Rh", "Rh", "Rh", "Rh", "Rh", "Rh", "Rh", "Rh", "Rh", "Rh"], "cell": [[7.5994, 0.0, 0.0], [0.0, 8.496387, 0.0], [1.89985, 0.849639, 19.427952]], "positions": [[7.598056, 0.843123, 15.020059], [1.898541, 2.520822, 16.205637], [7.596913, 4.249793, 16.862935], [7.591495, 1.684078, 17.742768], [1.898552, 3.410851, 18.639191], [9.497794, 0.844042, 19.490674], [1.902231, 1.691271, 0.851936], [3.798484, 3.390245, 1.734633], [3.798451, 0.843602, 2.622694], [1.897879, 2.570612, 3.271725], [1.89405, 8.526423, 4.461661], [1.894209, 2.537313, 13.828994], [3.793066, 4.257743, 13.194987], [7.595327, 1.711238, 12.274846], [1.893893, 3.434365, 11.384389], [1.895745, 0.861934, 10.610244], [7.594634, 2.559537, 9.724337], [1.896229, 4.260714, 8.834673], [1.894895, 1.684723, 8.070057], [3.795812, 3.407974, 7.181648], [7.595244, 0.848196, 6.238194], [1.896972, 2.578679, 5.636741], [1.89566, 5.094992, 15.03302], [3.797265, 6.776219, 16.200405], [1.898533, 8.499768, 16.876539], [1.898543, 5.936206, 17.732429], [3.79162, 7.659476, 18.645839], [3.796227, 5.105311, 19.455482], [3.798054, 5.934996, 0.845575], [5.710991, 7.65831, 1.779386], [5.674567, 5.089911, 2.600693], [3.798494, 6.823974, 3.261925], [3.796213, 4.26018, 4.470414], [3.795694, 6.785513, 13.825801], [5.694822, 8.506244, 13.192483], [1.894296, 5.959385, 12.274709], [3.795113, 7.680433, 11.381561], [3.794487, 5.110766, 10.61089], [1.896651, 6.809771, 9.719852], [3.795507, 8.501047, 8.835486], [3.79521, 5.934097, 8.064215], [5.702901, 7.655553, 7.15347], [1.88508, 5.110944, 6.235152], [3.795023, 6.820633, 5.626706], [3.793463, 0.843226, 15.020652], [5.698502, 2.520963, 16.197606], [3.799236, 4.249746, 16.862681], [3.805138, 1.684277, 17.742584], [5.698102, 3.415195, 18.620355], [5.698398, 0.853478, 19.43999], [5.694175, 1.691601, 0.851759], [7.598085, 3.440984, 1.764428], [7.598267, 0.855892, 2.606486], [5.698929, 2.570752, 3.271801], [5.69881, 8.525809, 4.460456], [5.695467, 2.540308, 13.825176], [7.596845, 4.259196, 13.188243], [3.794969, 1.710817, 12.277047], [5.695826, 3.434822, 11.381769], [5.694139, 0.862242, 10.610447], [3.795098, 2.560694, 9.727179], [5.694526, 4.260834, 8.834004], [5.695705, 1.684485, 8.069467], [7.595687, 3.413072, 7.177376], [3.79585, 0.857572, 6.267186], [5.69375, 2.578752, 5.636484], [5.696156, 5.094105, 15.012234], [7.599493, 6.775828, 16.200311], [5.697959, 8.493454, 16.851952], [5.698334, 5.943071, 17.732762], [7.604772, 7.659454, 18.645175], [7.600713, 5.10533, 19.455751], [7.597996, 5.94677, 0.869935], [1.884732, 7.657705, 1.781078], [1.9218, 5.08982, 2.59983], [7.597541, 6.770248, 3.24157], [7.596299, 4.259518, 4.443599], [7.593751, 6.786165, 13.82513], [1.895492, 8.505203, 13.192744], [5.69637, 5.958702, 12.273476], [7.594389, 7.680803, 11.380388], [7.595101, 5.116016, 10.588717], [5.693233, 6.809567, 9.719597], [7.595013, 8.504621, 8.832616], [7.595252, 5.945297, 8.049592], [1.888937, 7.655632, 7.15429], [5.706471, 5.110938, 6.235348], [7.595218, 6.833478, 5.562689]]}, "relaxed_by_dft_angstrom": {"symbols": ["Rh", "Rh", "Rh", "Rh", "Rh", "Rh", "Rh", "Rh", "Rh", "Rh", "Rh", "Rh", "Rh", "Rh", "Rh", "Rh", "Rh", "Rh", "Rh", "Rh", "Rh", "Rh", "Rh", "Rh", "Rh", "Rh", "Rh", "Rh", "Rh", "Rh", "Rh", "Rh", "Rh", "Rh", "Rh", "Rh", "Rh", "Rh", "Rh", "Rh", "Rh", "Rh", "Rh", "Rh", "Rh", "Rh", "Rh", "Rh", "Rh", "Rh", "Rh", "Rh", "Rh", "Rh", "Rh", "Rh", "Rh", "Rh", "Rh", "Rh", "Rh", "Rh", "Rh", "Rh", "Rh", "Rh", "Rh", "Rh", "Rh", "Rh", "Rh", "Rh", "Rh", "Rh", "Rh", "Li", "Rh", "Rh", "Rh", "Rh", "Rh", "Rh", "Rh", "Rh", "Rh", "Rh", "Rh", "Rh"], "cell": [[7.5994, 0.0, 0.0], [0.0, 8.496387, 0.0], [1.89985, 0.849639, 19.427952]], "positions": [[7.603432, 0.843062, 15.020072], [1.8979, 2.516213, 16.210858], [7.593483, 4.246328, 16.86449], [7.58881, 1.67999, 17.745141], [1.897708, 3.413941, 18.639957], [9.496815, 0.839525, 19.493955], [1.899467, 1.686851, 0.853471], [3.797292, 3.389623, 1.73929], [3.797664, 0.834486, 2.624228], [1.898956, 2.569274, 3.272236], [1.895843, 8.524216, 4.461179], [1.894393, 2.541648, 13.830694], [3.79412, 4.259992, 13.191353], [7.596002, 1.711263, 12.278334], [1.89624, 3.437353, 11.381049], [1.896165, 0.864325, 10.608781], [7.595321, 2.562742, 9.725513], [1.895549, 4.262787, 8.829474], [1.898117, 1.685154, 8.067676], [3.796233, 3.410884, 7.176652], [7.596142, 0.853649, 6.240159], [1.896063, 2.582871, 5.637075], [1.895008, 5.089397, 15.033712], [3.797151, 6.772908, 16.200548], [1.897516, 8.497872, 16.876152], [1.89795, 5.931762, 17.721551], [3.789594, 7.656729, 18.649695], [3.792982, 5.1014, 19.457447], [3.797297, 5.936061, 0.846165], [5.71807, 7.65535, 1.789147], [5.672023, 5.086548, 2.601265], [3.797369, 6.816037, 3.263617], [3.79697, 4.262797, 4.471438], [3.796582, 6.788443, 13.826413], [5.69521, 8.509287, 13.194416], [1.89491, 5.961327, 12.275423], [3.796168, 7.683153, 11.382282], [3.794915, 5.114281, 10.608439], [1.897383, 6.812046, 9.716422], [3.796282, 8.502032, 8.831349], [3.796222, 5.934626, 8.063631], [5.707616, 7.659932, 7.147943], [1.886151, 5.112755, 6.231782], [3.796123, 6.824103, 5.630257], [3.788829, 0.841965, 15.021023], [5.697471, 2.51294, 16.197991], [3.800701, 4.245679, 16.86327], [3.805566, 1.679741, 17.745297], [5.697127, 3.4165, 18.62209], [5.6974, 0.849369, 19.440745], [5.695072, 1.687105, 0.853102], [7.597177, 3.444664, 1.76521], [7.596855, 0.854532, 2.604874], [5.696052, 2.569481, 3.272285], [5.697976, 8.524218, 4.461904], [5.696257, 2.546005, 13.827773], [7.597155, 4.261154, 13.186235], [3.795091, 1.711543, 12.279955], [5.695258, 3.437836, 11.379485], [5.695186, 0.864513, 10.610288], [3.796133, 2.561325, 9.727757], [5.696711, 4.263259, 8.829348], [5.694138, 1.685138, 8.06808], [7.595871, 3.415447, 7.17468], [3.796207, 0.859614, 6.262344], [5.696268, 2.582363, 5.636987], [5.697865, 5.093412, 15.008859], [7.59782, 6.773882, 16.201265], [5.697121, 8.485823, 16.851378], [5.696869, 5.944989, 17.73766], [7.604692, 7.656653, 18.649365], [7.601629, 5.101544, 19.457489], [7.597034, 5.939413, 0.869441], [1.876859, 7.655445, 1.789109], [1.922918, 5.086362, 2.601385], [7.597654, 6.760182, 3.237691], [7.59671, 4.269099, 4.442981], [7.593974, 6.788779, 13.825661], [1.896407, 8.507388, 13.190898], [5.696431, 5.960271, 12.273764], [7.595093, 7.683322, 11.37946], [7.596098, 5.11639, 10.590595], [5.694399, 6.811342, 9.716494], [7.595507, 8.509751, 8.83311], [7.595786, 5.945424, 8.047558], [1.884791, 7.659478, 7.148513], [5.70629, 5.112698, 6.231352], [7.595757, 6.846391, 5.561531]]}}, {"cell": "Σ5(210) tilt boundary with one Li", "site": "in place of one Rh, 0.0 Å from site 2, 12 neighbours at 2.80–2.84 Å and the next at 3.80", "energy_from_the_grain_eV": -0.245, "k_mesh": [4, 4, 2], "energy_eV": -558322.2723180582, "stress_GPa": [[2.4113, -0.002, 0.0069], [-0.002, 2.9055, 0.1003], [0.0069, 0.1003, -0.7175]], "total_site_moment_bohr_magnetons": 0.0, "start_made_by": "relaxation in the learned potential PET-OMat", "start_angstrom": {"symbols": ["Rh", "Rh", "Rh", "Rh", "Rh", "Rh", "Rh", "Rh", "Rh", "Rh", "Rh", "Rh", "Rh", "Rh", "Rh", "Rh", "Rh", "Rh", "Rh", "Rh", "Rh", "Rh", "Li", "Rh", "Rh", "Rh", "Rh", "Rh", "Rh", "Rh", "Rh", "Rh", "Rh", "Rh", "Rh", "Rh", "Rh", "Rh", "Rh", "Rh", "Rh", "Rh", "Rh", "Rh", "Rh", "Rh", "Rh", "Rh", "Rh", "Rh", "Rh", "Rh", "Rh", "Rh", "Rh", "Rh", "Rh", "Rh", "Rh", "Rh", "Rh", "Rh", "Rh", "Rh", "Rh", "Rh", "Rh", "Rh", "Rh", "Rh", "Rh", "Rh", "Rh", "Rh", "Rh", "Rh", "Rh", "Rh", "Rh", "Rh", "Rh", "Rh", "Rh", "Rh", "Rh", "Rh", "Rh", "Rh"], "cell": [[7.5994, 0.0, 0.0], [0.0, 8.496387, 0.0], [1.89985, 0.849639, 19.427952]], "positions": [[7.586849, 0.858036, 15.012332], [1.898289, 2.518732, 16.190152], [7.595627, 4.244038, 16.892093], [7.598695, 1.685275, 17.713233], [1.8982, 3.426951, 18.609492], [9.498093, 0.856545, 19.441742], [1.901029, 1.697625, 0.83137], [3.79827, 3.423446, 1.747226], [3.798346, 0.86266, 2.615643], [1.895873, 2.582909, 3.265012], [1.895917, 8.515261, 4.454137], [1.894943, 2.518262, 13.827196], [3.797193, 4.240492, 13.156302], [7.594492, 1.694166, 12.286832], [1.89503, 3.434753, 11.404318], [1.895169, 0.854269, 10.619367], [7.591856, 2.555316, 9.736598], [1.895648, 4.251838, 8.851426], [1.895546, 1.683545, 8.077245], [3.794898, 3.402855, 7.184926], [7.59382, 0.857479, 6.26873], [1.895232, 2.576175, 5.636271], [1.89781, 5.107162, 15.011531], [3.822664, 6.7778, 16.185247], [1.898274, 8.476538, 16.850785], [1.898088, 5.958091, 17.702113], [3.797043, 7.665037, 18.628512], [3.795725, 5.109474, 19.44917], [3.798234, 5.943008, 0.838549], [5.697617, 7.671538, 1.742988], [5.697588, 5.109483, 2.613064], [3.798506, 6.832544, 3.266426], [3.795426, 4.266234, 4.454771], [3.817955, 6.773377, 13.83235], [5.695331, 8.505646, 13.177464], [1.895573, 5.967857, 12.294508], [3.793152, 7.673481, 11.384479], [3.791392, 5.106624, 10.612494], [1.895181, 6.807724, 9.720649], [3.796314, 8.502472, 8.845162], [3.795797, 5.929998, 8.071146], [5.696334, 7.650349, 7.182227], [1.895557, 5.105117, 6.269582], [3.794302, 6.825944, 5.634212], [3.804732, 0.856918, 15.012476], [5.697692, 2.535587, 16.194995], [3.799767, 4.244068, 16.892087], [3.797899, 1.685604, 17.713796], [5.698325, 3.411474, 18.636291], [5.698321, 0.856332, 19.458181], [5.695431, 1.697504, 0.830731], [7.598323, 3.419762, 1.736516], [7.59844, 0.862611, 2.603782], [5.70089, 2.58256, 3.264009], [5.697035, 8.515759, 4.449744], [5.69487, 2.534542, 13.824532], [7.592455, 4.240527, 13.15751], [3.796113, 1.694105, 12.28677], [5.694857, 3.418849, 11.37539], [5.694906, 0.852585, 10.603805], [3.797721, 2.555236, 9.736752], [5.695146, 4.254435, 8.841733], [5.695103, 1.681754, 8.068745], [7.596551, 3.403088, 7.185255], [3.797121, 0.857759, 6.2686], [5.695439, 2.579665, 5.633757], [5.694521, 5.079464, 15.010019], [7.5733, 6.778464, 16.184344], [5.69781, 8.509184, 16.873535], [5.698468, 5.93814, 17.726583], [7.599509, 7.664853, 18.628019], [7.601003, 5.109535, 19.449296], [7.597804, 5.9493, 0.844746], [1.899247, 7.671317, 1.742917], [1.899433, 5.109608, 2.612638], [7.597984, 6.833329, 3.26311], [7.597182, 4.265094, 4.452418], [7.571095, 6.773143, 13.832347], [1.895276, 8.473164, 13.201531], [5.69505, 5.949309, 12.271287], [7.59651, 7.673198, 11.384637], [7.598132, 5.10665, 10.612654], [5.694684, 6.800924, 9.729709], [7.594339, 8.502435, 8.845504], [7.594649, 5.929531, 8.071886], [1.895495, 7.651525, 7.186528], [5.695731, 5.106816, 6.266681], [7.596197, 6.825597, 5.632105]]}, "relaxed_by_dft_angstrom": {"symbols": ["Rh", "Rh", "Rh", "Rh", "Rh", "Rh", "Rh", "Rh", "Rh", "Rh", "Rh", "Rh", "Rh", "Rh", "Rh", "Rh", "Rh", "Rh", "Rh", "Rh", "Rh", "Rh", "Li", "Rh", "Rh", "Rh", "Rh", "Rh", "Rh", "Rh", "Rh", "Rh", "Rh", "Rh", "Rh", "Rh", "Rh", "Rh", "Rh", "Rh", "Rh", "Rh", "Rh", "Rh", "Rh", "Rh", "Rh", "Rh", "Rh", "Rh", "Rh", "Rh", "Rh", "Rh", "Rh", "Rh", "Rh", "Rh", "Rh", "Rh", "Rh", "Rh", "Rh", "Rh", "Rh", "Rh", "Rh", "Rh", "Rh", "Rh", "Rh", "Rh", "Rh", "Rh", "Rh", "Rh", "Rh", "Rh", "Rh", "Rh", "Rh", "Rh", "Rh", "Rh", "Rh", "Rh", "Rh", "Rh"], "cell": [[7.5994, 0.0, 0.0], [0.0, 8.496387, 0.0], [1.89985, 0.849639, 19.427952]], "positions": [[7.591043, 0.85957, 15.010156], [1.897851, 2.525822, 16.190417], [7.587973, 4.246102, 16.902143], [7.59782, 1.685442, 17.711431], [1.897756, 3.430692, 18.610898], [9.497147, 0.855307, 19.443388], [1.898482, 1.694461, 0.830507], [3.798082, 3.423727, 1.749524], [3.79763, 0.861192, 2.615756], [1.896086, 2.580509, 3.265633], [1.896483, 8.51745, 4.453807], [1.895805, 2.520314, 13.827882], [3.805021, 4.243179, 13.1487], [7.59403, 1.694679, 12.287861], [1.895961, 3.437843, 11.403781], [1.895613, 0.853, 10.618], [7.594392, 2.554281, 9.737744], [1.896382, 4.252436, 8.849101], [1.896287, 1.683389, 8.076676], [3.794005, 3.404029, 7.183866], [7.593579, 0.858261, 6.265997], [1.895644, 2.577317, 5.636029], [1.89684, 5.092735, 15.010857], [3.82213, 6.778463, 16.187935], [1.897524, 8.474214, 16.845986], [1.897613, 5.954763, 17.690721], [3.795363, 7.666186, 18.628961], [3.793627, 5.109333, 19.452637], [3.797855, 5.941033, 0.837054], [5.697338, 7.670219, 1.743796], [5.696022, 5.107947, 2.615363], [3.797741, 6.831009, 3.267442], [3.794684, 4.266363, 4.456775], [3.821657, 6.780012, 13.833824], [5.695725, 8.50994, 13.18325], [1.895946, 5.964204, 12.309086], [3.793292, 7.673625, 11.383118], [3.790992, 5.107745, 10.610941], [1.896123, 6.805444, 9.718423], [3.796365, 8.502484, 8.843542], [3.797473, 5.930039, 8.069801], [5.696566, 7.652121, 7.180585], [1.896275, 5.105194, 6.267539], [3.794629, 6.828778, 5.634244], [3.801473, 0.859306, 15.009825], [5.697371, 2.534136, 16.197033], [3.806414, 4.246261, 16.902356], [3.796834, 1.685384, 17.711678], [5.697406, 3.413389, 18.642403], [5.697448, 0.854165, 19.454709], [5.696469, 1.694456, 0.829526], [7.596893, 3.418155, 1.739963], [7.597446, 0.85949, 2.604599], [5.699832, 2.577905, 3.266049], [5.697286, 8.516163, 4.452257], [5.695157, 2.536051, 13.823749], [7.58621, 4.243216, 13.148648], [3.796996, 1.69439, 12.28826], [5.695334, 3.41945, 11.368585], [5.695484, 0.851795, 10.605715], [3.796793, 2.553952, 9.738037], [5.695302, 4.256203, 8.838106], [5.695627, 1.681106, 8.06896], [7.597567, 3.404624, 7.1841], [3.798302, 0.858122, 6.265589], [5.695938, 2.582388, 5.634575], [5.696185, 5.077068, 15.00866], [7.57314, 6.779037, 16.187752], [5.697232, 8.511275, 16.865931], [5.697449, 5.93713, 17.731209], [7.599349, 7.666298, 18.629193], [7.601244, 5.109573, 19.452819], [7.596937, 5.945233, 0.846714], [1.898216, 7.670226, 1.743539], [1.899282, 5.108266, 2.61181], [7.597868, 6.830425, 3.265178], [7.598501, 4.266094, 4.45254], [7.569093, 6.779485, 13.833774], [1.895875, 8.469099, 13.201351], [5.695269, 5.946262, 12.270413], [7.597685, 7.673873, 11.383422], [7.599803, 5.107966, 10.610743], [5.695418, 6.798735, 9.731737], [7.595193, 8.502515, 8.844152], [7.594027, 5.928609, 8.071828], [1.895239, 7.653809, 7.183943], [5.695688, 5.107189, 6.261418], [7.596307, 6.828303, 5.632998]]}}, {"cell": "Σ5(210) tilt boundary with one Li", "site": "interstitial, 11 neighbours at 2.26–3.11 Å and the next at 3.74", "energy_from_the_grain_eV": -0.221, "k_mesh": [4, 4, 2], "energy_eV": -564737.4916606452, "stress_GPa": [[1.5275, -0.001, 0.0028], [-0.001, 2.1304, 0.1317], [0.0028, 0.1317, -2.2467]], "total_site_moment_bohr_magnetons": 0.0, "start_made_by": "relaxation in the learned potential PET-OMat", "start_angstrom": {"symbols": ["Rh", "Rh", "Rh", "Rh", "Rh", "Rh", "Rh", "Rh", "Rh", "Rh", "Rh", "Rh", "Rh", "Rh", "Rh", "Rh", "Rh", "Rh", "Rh", "Rh", "Rh", "Rh", "Rh", "Rh", "Rh", "Rh", "Rh", "Rh", "Rh", "Rh", "Rh", "Rh", "Rh", "Rh", "Rh", "Rh", "Rh", "Rh", "Rh", "Rh", "Rh", "Rh", "Rh", "Rh", "Rh", "Rh", "Rh", "Rh", "Rh", "Rh", "Rh", "Rh", "Rh", "Rh", "Rh", "Rh", "Rh", "Rh", "Rh", "Rh", "Rh", "Rh", "Rh", "Rh", "Rh", "Rh", "Rh", "Rh", "Rh", "Rh", "Rh", "Rh", "Rh", "Rh", "Rh", "Rh", "Rh", "Rh", "Rh", "Rh", "Rh", "Rh", "Rh", "Rh", "Rh", "Rh", "Rh", "Rh", "Li"], "cell": [[7.5994, 0.0, 0.0], [0.0, 8.496387, 0.0], [1.89985, 0.849639, 19.427952]], "positions": [[7.591415, 0.839424, 15.007827], [1.891751, 2.527883, 16.184294], [7.588653, 4.250879, 16.841122], [7.593886, 1.689684, 17.702408], [1.892056, 3.417583, 18.602152], [9.491573, 0.853532, 19.422671], [1.888933, 1.693882, 0.811202], [3.791705, 3.419987, 1.767486], [3.792098, 0.819325, 2.441809], [1.81869, 2.593124, 3.245117], [1.885854, 8.516774, 4.453414], [1.889763, 2.520533, 13.822236], [3.789733, 4.239817, 13.199788], [7.588604, 1.694583, 12.286628], [1.893133, 3.419461, 11.39769], [1.887111, 0.845795, 10.632134], [7.588463, 2.546284, 9.753663], [1.900668, 4.245029, 8.862039], [1.888413, 1.675176, 8.097187], [3.789905, 3.401712, 7.158705], [7.589249, 0.847195, 6.293896], [1.820216, 2.584323, 5.654407], [1.888979, 5.085512, 15.011139], [3.786891, 6.773363, 16.189745], [1.891908, 8.497003, 16.838281], [1.891775, 5.937027, 17.717693], [3.790025, 7.660332, 18.609086], [3.801502, 5.103042, 19.43039], [3.791702, 5.938382, 0.826918], [5.698927, 7.661111, 1.716654], [5.696033, 5.114366, 2.594118], [3.792092, 6.852773, 3.257328], [3.789222, 4.366874, 4.453473], [3.788975, 6.76097, 13.82974], [5.689665, 8.487157, 13.204877], [1.887906, 5.940509, 12.286721], [3.788876, 7.663355, 11.411736], [3.789147, 5.095303, 10.625602], [1.88768, 6.790059, 9.748913], [3.789289, 8.477899, 8.914191], [3.789426, 5.920866, 8.082936], [5.695312, 7.641691, 7.208532], [1.884338, 5.107921, 6.283184], [3.78918, 6.841751, 5.64268], [3.787323, 0.839911, 15.004669], [5.692054, 2.534457, 16.187824], [3.794414, 4.250944, 16.840621], [3.789545, 1.68979, 17.702037], [5.691537, 3.418653, 18.618366], [5.691575, 0.840892, 19.372675], [5.694348, 1.693977, 0.811332], [7.591214, 3.440838, 1.672152], [7.591514, 0.854379, 2.580464], [5.764024, 2.592601, 3.24551], [5.694269, 8.51639, 4.453352], [5.68805, 2.517297, 13.826133], [7.588434, 4.239435, 13.200223], [3.789632, 1.694316, 12.286058], [5.68469, 3.418978, 11.399398], [5.690765, 0.845771, 10.632126], [3.789114, 2.547992, 9.740094], [5.678144, 4.244973, 8.862269], [5.690349, 1.675119, 8.097248], [7.589579, 3.415322, 7.250704], [3.789471, 0.813362, 6.431621], [5.758948, 2.584711, 5.654925], [5.690211, 5.087201, 15.009024], [7.596501, 6.772192, 16.187794], [5.691419, 8.495021, 16.822857], [5.69196, 5.939556, 17.710061], [7.592963, 7.660325, 18.60847], [7.58203, 5.102964, 19.430568], [7.591181, 5.949826, 0.822309], [1.884699, 7.66129, 1.71716], [1.887924, 5.114867, 2.594312], [7.59125, 6.83416, 3.26242], [7.590439, 4.267138, 4.452478], [7.588712, 6.765687, 13.82623], [1.888831, 8.487691, 13.204134], [5.690766, 5.940732, 12.286829], [7.588406, 7.664457, 11.399897], [7.588537, 5.091755, 10.623608], [5.690124, 6.790052, 9.74866], [7.589102, 8.491624, 8.868154], [7.589063, 5.92849, 8.089529], [1.884496, 7.641814, 7.208978], [5.694807, 5.108153, 6.28361], [7.589237, 6.823856, 5.640268], [3.790667, 1.91231, 4.439363]]}, "relaxed_by_dft_angstrom": {"symbols": ["Rh", "Rh", "Rh", "Rh", "Rh", "Rh", "Rh", "Rh", "Rh", "Rh", "Rh", "Rh", "Rh", "Rh", "Rh", "Rh", "Rh", "Rh", "Rh", "Rh", "Rh", "Rh", "Rh", "Rh", "Rh", "Rh", "Rh", "Rh", "Rh", "Rh", "Rh", "Rh", "Rh", "Rh", "Rh", "Rh", "Rh", "Rh", "Rh", "Rh", "Rh", "Rh", "Rh", "Rh", "Rh", "Rh", "Rh", "Rh", "Rh", "Rh", "Rh", "Rh", "Rh", "Rh", "Rh", "Rh", "Rh", "Rh", "Rh", "Rh", "Rh", "Rh", "Rh", "Rh", "Rh", "Rh", "Rh", "Rh", "Rh", "Rh", "Rh", "Rh", "Rh", "Rh", "Rh", "Rh", "Rh", "Rh", "Rh", "Rh", "Rh", "Rh", "Rh", "Rh", "Rh", "Rh", "Rh", "Rh", "Li"], "cell": [[7.5994, 0.0, 0.0], [0.0, 8.496387, 0.0], [1.89985, 0.849639, 19.427952]], "positions": [[7.592969, 0.84079, 15.007339], [1.891096, 2.531171, 16.18658], [7.587636, 4.251676, 16.840264], [7.593118, 1.690111, 17.701761], [1.891255, 3.419869, 18.603125], [9.490438, 0.85453, 19.423222], [1.8871, 1.695283, 0.811702], [3.790972, 3.416257, 1.756731], [3.79121, 0.81843, 2.450184], [1.822566, 2.597451, 3.246207], [1.882421, 8.515337, 4.449039], [1.889896, 2.520007, 13.823794], [3.790249, 4.239713, 13.201219], [7.588719, 1.693587, 12.287884], [1.893295, 3.418872, 11.398271], [1.888771, 0.845259, 10.633604], [7.589476, 2.545698, 9.752812], [1.901038, 4.244292, 8.861684], [1.888609, 1.67425, 8.098603], [3.790055, 3.396733, 7.166954], [7.589877, 0.845451, 6.293091], [1.822465, 2.584386, 5.655539], [1.890287, 5.085741, 15.008957], [3.786793, 6.775506, 16.19058], [1.891128, 8.496862, 16.838191], [1.891045, 5.937257, 17.716473], [3.790128, 7.663239, 18.610647], [3.799956, 5.104527, 19.430039], [3.790914, 5.941637, 0.827242], [5.698336, 7.664151, 1.719561], [5.690108, 5.114746, 2.591532], [3.791143, 6.855028, 3.258738], [3.79085, 4.359953, 4.447612], [3.789484, 6.76047, 13.830336], [5.690885, 8.486989, 13.207773], [1.887706, 5.939767, 12.289662], [3.789731, 7.661359, 11.412589], [3.789657, 5.095169, 10.627376], [1.889305, 6.790144, 9.748012], [3.789965, 8.480845, 8.910607], [3.789982, 5.921739, 8.086432], [5.695565, 7.642764, 7.203785], [1.889583, 5.106592, 6.284053], [3.790008, 6.834771, 5.642639], [3.786908, 0.840124, 15.004183], [5.691204, 2.534103, 16.188494], [3.793635, 4.252011, 16.840121], [3.788376, 1.690405, 17.701909], [5.690654, 3.422903, 18.616222], [5.690893, 0.845135, 19.374039], [5.694721, 1.695146, 0.811432], [7.590667, 3.444825, 1.678938], [7.590575, 0.855603, 2.580348], [5.759301, 2.597651, 3.246384], [5.6991, 8.515393, 4.449386], [5.688849, 2.518248, 13.826928], [7.588957, 4.238176, 13.199382], [3.790191, 1.692763, 12.289453], [5.685992, 3.418562, 11.39893], [5.690417, 0.844996, 10.633745], [3.789892, 2.547943, 9.74146], [5.678906, 4.244238, 8.861697], [5.691487, 1.674159, 8.098399], [7.58991, 3.417862, 7.243013], [3.789887, 0.808586, 6.420012], [5.757665, 2.584253, 5.655663], [5.689793, 5.087173, 15.007174], [7.595207, 6.774163, 16.188694], [5.690395, 8.494166, 16.821963], [5.690855, 5.941702, 17.710648], [7.591485, 7.662812, 18.609321], [7.581678, 5.104568, 19.429823], [7.590496, 5.950287, 0.823657], [1.883617, 7.664311, 1.719848], [1.891911, 5.11471, 2.591595], [7.590674, 6.831114, 3.26416], [7.590315, 4.265822, 4.44885], [7.589054, 6.764021, 13.827831], [1.888527, 8.487978, 13.205716], [5.691496, 5.940156, 12.289364], [7.589235, 7.664106, 11.399695], [7.589227, 5.091054, 10.623488], [5.69032, 6.790076, 9.747721], [7.589671, 8.489969, 8.866074], [7.58982, 5.926104, 8.090022], [1.884596, 7.642626, 7.203719], [5.690431, 5.106369, 6.284684], [7.589681, 6.817563, 5.639872], [3.790578, 1.908171, 4.441825]]}}, {"cell": "clean Σ9(221) tilt boundary", "k_mesh": [4, 4, 2], "energy_eV": -615856.3910071611, "stress_GPa": [[0.2942, -0.0, -0.0], [-0.0, -0.4854, -0.0], [-0.0, -0.0, -0.7075]], "total_site_moment_bohr_magnetons": 0.0, "start_made_by": "relaxation in the learned potential PET-OMat", "start_angstrom": {"symbols": ["Rh", "Rh", "Rh", "Rh", "Rh", "Rh", "Rh", "Rh", "Rh", "Rh", "Rh", "Rh", "Rh", "Rh", "Rh", "Rh", "Rh", "Rh", "Rh", "Rh", "Rh", "Rh", "Rh", "Rh", "Rh", "Rh", "Rh", "Rh", "Rh", "Rh", "Rh", "Rh", "Rh", "Rh", "Rh", "Rh", "Rh", "Rh", "Rh", "Rh", "Rh", "Rh", "Rh", "Rh", "Rh", "Rh", "Rh", "Rh", "Rh", "Rh", "Rh", "Rh", "Rh", "Rh", "Rh", "Rh", "Rh", "Rh", "Rh", "Rh", "Rh", "Rh", "Rh", "Rh", "Rh", "Rh", "Rh", "Rh", "Rh", "Rh", "Rh", "Rh", "Rh", "Rh", "Rh", "Rh", "Rh", "Rh", "Rh", "Rh", "Rh", "Rh", "Rh", "Rh", "Rh", "Rh", "Rh", "Rh", "Rh", "Rh", "Rh", "Rh", "Rh", "Rh", "Rh", "Rh"], "cell": [[8.060381, -0.0, -0.0], [-0.0, 8.060381, -0.0], [0.0, 0.0, 20.782022]], "positions": [[3.3586, 7.579174, 16.051456], [4.701997, 1.852554, 16.621307], [3.3586, 4.03587, 17.299337], [4.701997, 6.291034, 17.965432], [3.3586, 0.482644, 18.555604], [4.701997, 2.700612, 19.188815], [3.3586, 4.92499, 19.835748], [4.701997, 7.198304, 20.455529], [0.671807, 1.362302, 0.320441], [2.015203, 3.58027, 0.953652], [0.671807, 5.832261, 1.543824], [2.015203, 0.027043, 2.209919], [0.671807, 2.21036, 2.887949], [2.015203, 4.54412, 3.4578], [0.671807, 6.694467, 4.010562], [2.015203, 2.664277, 5.107683], [2.015203, 5.428828, 15.498694], [3.3586, 1.398637, 14.401573], [2.015203, 3.548984, 13.848811], [3.3586, 5.882744, 13.27896], [2.015203, 8.066061, 12.600929], [3.3586, 2.260843, 11.934835], [2.015203, 4.512834, 11.344663], [3.3586, 6.730802, 10.711452], [2.015203, 0.8948, 10.064519], [3.3586, 3.168114, 9.444737], [2.015203, 5.392493, 8.797804], [3.3586, 7.61046, 8.164593], [2.015203, 1.80207, 7.574421], [3.3586, 4.057234, 6.908327], [2.015203, 6.240551, 6.230296], [3.3586, 0.51393, 5.660445], [6.045394, 7.579174, 16.051456], [7.388791, 1.852554, 16.621307], [6.045394, 4.03587, 17.299337], [7.388791, 6.291034, 17.965432], [6.045394, 0.482644, 18.555604], [7.388791, 2.700612, 19.188815], [6.045394, 4.92499, 19.835748], [7.388791, 7.198304, 20.455529], [3.3586, 1.362302, 0.320441], [4.701997, 3.58027, 0.953652], [3.3586, 5.832261, 1.543824], [4.701997, 0.027043, 2.209919], [3.3586, 2.21036, 2.887949], [4.701997, 4.54412, 3.4578], [3.3586, 6.694467, 4.010562], [4.701997, 2.664277, 5.107683], [4.701997, 5.428828, 15.498694], [6.045394, 1.398637, 14.401573], [4.701997, 3.548984, 13.848811], [6.045394, 5.882744, 13.27896], [4.701997, 8.066061, 12.600929], [6.045394, 2.260843, 11.934835], [4.701997, 4.512834, 11.344663], [6.045394, 6.730802, 10.711452], [4.701997, 0.8948, 10.064519], [6.045394, 3.168114, 9.444737], [4.701997, 5.392493, 8.797804], [6.045394, 7.61046, 8.164593], [4.701997, 1.80207, 7.574421], [6.045394, 4.057234, 6.908327], [4.701997, 6.240551, 6.230296], [6.045394, 0.51393, 5.660445], [0.671807, 7.579174, 16.051456], [2.015203, 1.852554, 16.621307], [0.671807, 4.03587, 17.299337], [2.015203, 6.291034, 17.965432], [0.671807, 0.482644, 18.555604], [2.015203, 2.700612, 19.188815], [0.671807, 4.92499, 19.835748], [2.015203, 7.198304, 20.455529], [6.045394, 1.362302, 0.320441], [7.388791, 3.58027, 0.953652], [6.045394, 5.832261, 1.543824], [7.388791, 0.027043, 2.209919], [6.045394, 2.21036, 2.887949], [7.388791, 4.54412, 3.4578], [6.045394, 6.694467, 4.010562], [7.388791, 2.664277, 5.107683], [7.388791, 5.428828, 15.498694], [0.671807, 1.398637, 14.401573], [7.388791, 3.548984, 13.848811], [0.671807, 5.882744, 13.27896], [7.388791, 8.066061, 12.600929], [0.671807, 2.260843, 11.934835], [7.388791, 4.512834, 11.344663], [0.671807, 6.730802, 10.711452], [7.388791, 0.8948, 10.064519], [0.671807, 3.168114, 9.444737], [7.388791, 5.392493, 8.797804], [0.671807, 7.61046, 8.164593], [7.388791, 1.80207, 7.574421], [0.671807, 4.057234, 6.908327], [7.388791, 6.240551, 6.230296], [0.671807, 0.51393, 5.660445]]}, "relaxed_by_dft_angstrom": {"symbols": ["Rh", "Rh", "Rh", "Rh", "Rh", "Rh", "Rh", "Rh", "Rh", "Rh", "Rh", "Rh", "Rh", "Rh", "Rh", "Rh", "Rh", "Rh", "Rh", "Rh", "Rh", "Rh", "Rh", "Rh", "Rh", "Rh", "Rh", "Rh", "Rh", "Rh", "Rh", "Rh", "Rh", "Rh", "Rh", "Rh", "Rh", "Rh", "Rh", "Rh", "Rh", "Rh", "Rh", "Rh", "Rh", "Rh", "Rh", "Rh", "Rh", "Rh", "Rh", "Rh", "Rh", "Rh", "Rh", "Rh", "Rh", "Rh", "Rh", "Rh", "Rh", "Rh", "Rh", "Rh", "Rh", "Rh", "Rh", "Rh", "Rh", "Rh", "Rh", "Rh", "Rh", "Rh", "Rh", "Rh", "Rh", "Rh", "Rh", "Rh", "Rh", "Rh", "Rh", "Rh", "Rh", "Rh", "Rh", "Rh", "Rh", "Rh", "Rh", "Rh", "Rh", "Rh", "Rh", "Rh"], "cell": [[8.060381, 0.0, 0.0], [0.0, 8.060381, 0.0], [0.0, 0.0, 20.782022]], "positions": [[3.3586, 7.581341, 16.048625], [4.701997, 1.863163, 16.630248], [3.3586, 4.046292, 17.308897], [4.701997, 6.29341, 17.966564], [3.3586, 0.483321, 18.555436], [4.701997, 2.701338, 19.191984], [3.3586, 4.923671, 19.841101], [4.701997, 7.199623, 20.450177], [0.671807, 1.361575, 0.317271], [2.015203, 3.579593, 0.95382], [0.671807, 5.829884, 1.542692], [2.015203, 0.016621, 2.200359], [0.671807, 2.199751, 2.879008], [2.015203, 4.541954, 3.460631], [0.671807, 6.699629, 4.013869], [2.015203, 2.669439, 5.104376], [2.015203, 5.423666, 15.495387], [3.3586, 1.393475, 14.40488], [2.015203, 3.551151, 13.851642], [3.3586, 5.893353, 13.270019], [2.015203, 8.076483, 12.59137], [3.3586, 2.26322, 11.933703], [2.015203, 4.513511, 11.344831], [3.3586, 6.731529, 10.708282], [2.015203, 0.893481, 10.059166], [3.3586, 3.169433, 9.45009], [2.015203, 5.391766, 8.800973], [3.3586, 7.609784, 8.164425], [2.015203, 1.799694, 7.575553], [3.3586, 4.046812, 6.917886], [2.015203, 6.229941, 6.239237], [3.3586, 0.511763, 5.657614], [6.045394, 7.581341, 16.048625], [7.388791, 1.863163, 16.630248], [6.045394, 4.046292, 17.308897], [7.388791, 6.29341, 17.966564], [6.045394, 0.483321, 18.555436], [7.388791, 2.701338, 19.191984], [6.045394, 4.923671, 19.841101], [7.388791, 7.199623, 20.450177], [3.3586, 1.361575, 0.317271], [4.701997, 3.579593, 0.95382], [3.3586, 5.829884, 1.542692], [4.701997, 0.016621, 2.200359], [3.3586, 2.199751, 2.879008], [4.701997, 4.541954, 3.460631], [3.3586, 6.699629, 4.013869], [4.701997, 2.669439, 5.104376], [4.701997, 5.423666, 15.495387], [6.045394, 1.393475, 14.40488], [4.701997, 3.551151, 13.851642], [6.045394, 5.893353, 13.270019], [4.701997, 8.076483, 12.59137], [6.045394, 2.26322, 11.933703], [4.701997, 4.513511, 11.344831], [6.045394, 6.731529, 10.708282], [4.701997, 0.893481, 10.059166], [6.045394, 3.169433, 9.45009], [4.701997, 5.391766, 8.800973], [6.045394, 7.609784, 8.164425], [4.701997, 1.799694, 7.575553], [6.045394, 4.046812, 6.917886], [4.701997, 6.229941, 6.239237], [6.045394, 0.511763, 5.657614], [0.671807, 7.581341, 16.048625], [2.015203, 1.863163, 16.630248], [0.671807, 4.046292, 17.308897], [2.015203, 6.29341, 17.966564], [0.671807, 0.483321, 18.555436], [2.015203, 2.701338, 19.191984], [0.671807, 4.923671, 19.841101], [2.015203, 7.199623, 20.450177], [6.045394, 1.361575, 0.317271], [7.388791, 3.579593, 0.95382], [6.045394, 5.829884, 1.542692], [7.388791, 0.016621, 2.200359], [6.045394, 2.199751, 2.879008], [7.388791, 4.541954, 3.460631], [6.045394, 6.699629, 4.013869], [7.388791, 2.669439, 5.104376], [7.388791, 5.423666, 15.495387], [0.671807, 1.393475, 14.40488], [7.388791, 3.551151, 13.851642], [0.671807, 5.893353, 13.270019], [7.388791, 8.076483, 12.59137], [0.671807, 2.26322, 11.933703], [7.388791, 4.513511, 11.344831], [0.671807, 6.731529, 10.708282], [7.388791, 0.893481, 10.059166], [0.671807, 3.169433, 9.45009], [7.388791, 5.391766, 8.800973], [0.671807, 7.609784, 8.164425], [7.388791, 1.799694, 7.575553], [0.671807, 4.046812, 6.917886], [7.388791, 6.229941, 6.239237], [0.671807, 0.511763, 5.657614]]}}, {"cell": "Σ9(221) tilt boundary with one Li", "site": "in place of one Rh, 0.1 Å from site 2, with like sites only 2.69 Å apart, 10 neighbours at 2.47–2.77 Å and the next at 3.21", "energy_from_the_grain_eV": -0.15, "k_mesh": [4, 4, 2], "energy_eV": -609646.5971858589, "stress_GPa": [[0.6285, -0.0, 0.0], [-0.0, -0.3177, 0.0141], [0.0, 0.0141, -0.2243]], "total_site_moment_bohr_magnetons": 0.0, "start_made_by": "relaxation in the learned potential PET-OMat", "start_angstrom": {"symbols": ["Rh", "Rh", "Rh", "Rh", "Rh", "Rh", "Rh", "Rh", "Rh", "Rh", "Rh", "Rh", "Rh", "Rh", "Rh", "Rh", "Rh", "Rh", "Rh", "Rh", "Rh", "Rh", "Rh", "Rh", "Rh", "Rh", "Rh", "Rh", "Rh", "Rh", "Rh", "Rh", "Rh", "Rh", "Rh", "Rh", "Rh", "Rh", "Rh", "Rh", "Rh", "Rh", "Rh", "Rh", "Rh", "Rh", "Rh", "Rh", "Rh", "Rh", "Rh", "Rh", "Rh", "Rh", "Rh", "Rh", "Rh", "Rh", "Rh", "Rh", "Rh", "Rh", "Rh", "Rh", "Li", "Rh", "Rh", "Rh", "Rh", "Rh", "Rh", "Rh", "Rh", "Rh", "Rh", "Rh", "Rh", "Rh", "Rh", "Rh", "Rh", "Rh", "Rh", "Rh", "Rh", "Rh", "Rh", "Rh", "Rh", "Rh", "Rh", "Rh", "Rh", "Rh", "Rh", "Rh"], "cell": [[8.060381, 0.0, 0.0], [0.0, 8.060381, 0.0], [0.0, 0.0, 20.782022]], "positions": [[3.35353, 7.564995, 16.045144], [4.702941, 1.849972, 16.638048], [3.357994, 4.049951, 17.310106], [4.702941, 6.281803, 17.959671], [3.351714, 0.47625, 18.543953], [4.702941, 2.69822, 19.188356], [3.359892, 4.926978, 19.847779], [4.702941, 7.201887, 20.447635], [0.672751, 1.372434, 0.329452], [2.016424, 3.587363, 0.958691], [0.672751, 5.83572, 1.543892], [2.017604, 0.021801, 2.202985], [0.672751, 2.206828, 2.872273], [2.015959, 4.550176, 3.470058], [0.672751, 6.708874, 4.017477], [2.015588, 2.668194, 5.107253], [1.981895, 5.425543, 15.507625], [3.348953, 1.403647, 14.422213], [2.019809, 3.566367, 13.840931], [3.350989, 5.900022, 13.298016], [2.009447, 8.080574, 12.6221], [3.361865, 2.26411, 11.941433], [2.019703, 4.519715, 11.344485], [3.358566, 6.738467, 10.723818], [2.01453, 0.897443, 10.073972], [3.360301, 3.172738, 9.457894], [2.016515, 5.396683, 8.808498], [3.359318, 7.612816, 8.174267], [2.016288, 1.803276, 7.584364], [3.360295, 4.04971, 6.92458], [2.016073, 6.231552, 6.24355], [3.359616, 0.513152, 5.669792], [6.052352, 7.564995, 16.045144], [7.386582, 1.859106, 16.640535], [6.047888, 4.049951, 17.310106], [7.40214, 6.304651, 17.961422], [6.054168, 0.47625, 18.543953], [7.392399, 2.700647, 19.191181], [6.04599, 4.926978, 19.847779], [7.393376, 7.207201, 20.448442], [3.359218, 1.365517, 0.316496], [4.702941, 3.593611, 0.940165], [3.358693, 5.836687, 1.548387], [4.702941, 0.023378, 2.200407], [3.362034, 2.207789, 2.87792], [4.702941, 4.546766, 3.463862], [3.360683, 6.707913, 4.01864], [4.702941, 2.669493, 5.107706], [4.702941, 5.416427, 15.504773], [6.056929, 1.403647, 14.422213], [4.702941, 3.553692, 13.854898], [6.054894, 5.900022, 13.298016], [4.702941, 8.080617, 12.607718], [6.044017, 2.26411, 11.941433], [4.702941, 4.52039, 11.356795], [6.047316, 6.738467, 10.723818], [4.702941, 0.895512, 10.070286], [6.045581, 3.172738, 9.457894], [4.702941, 5.397229, 8.812742], [6.046564, 7.612816, 8.174267], [4.702941, 1.803017, 7.584043], [6.045587, 4.04971, 6.92458], [4.702941, 6.232887, 6.246564], [6.046267, 0.513152, 5.669792], [0.672751, 7.57585, 15.960589], [2.0193, 1.859106, 16.640535], [0.672751, 4.05946, 17.315963], [2.003742, 6.304651, 17.961422], [0.672751, 0.476292, 18.536258], [2.013483, 2.700647, 19.191181], [0.672751, 4.928671, 19.838571], [2.012507, 7.207201, 20.448442], [6.046665, 1.365517, 0.316496], [7.389458, 3.587363, 0.958691], [6.04719, 5.836687, 1.548387], [7.388278, 0.021801, 2.202985], [6.043849, 2.207789, 2.87792], [7.389923, 4.550176, 3.470058], [6.0452, 6.707913, 4.01864], [7.390295, 2.668194, 5.107253], [7.423988, 5.425543, 15.507625], [0.672751, 1.44194, 14.442653], [7.386074, 3.566367, 13.840931], [0.672751, 5.889601, 13.27103], [7.396435, 8.080574, 12.6221], [0.672751, 2.273716, 11.94738], [7.386179, 4.519715, 11.344485], [0.672751, 6.740123, 10.719949], [7.391353, 0.897443, 10.073972], [0.672751, 3.172631, 9.458653], [7.389368, 5.396683, 8.808498], [0.672751, 7.613139, 8.173192], [7.389595, 1.803276, 7.584364], [0.672751, 4.048054, 6.925102], [7.38981, 6.231552, 6.24355], [0.672751, 0.512766, 5.669944]]}, "relaxed_by_dft_angstrom": {"symbols": ["Rh", "Rh", "Rh", "Rh", "Rh", "Rh", "Rh", "Rh", "Rh", "Rh", "Rh", "Rh", "Rh", "Rh", "Rh", "Rh", "Rh", "Rh", "Rh", "Rh", "Rh", "Rh", "Rh", "Rh", "Rh", "Rh", "Rh", "Rh", "Rh", "Rh", "Rh", "Rh", "Rh", "Rh", "Rh", "Rh", "Rh", "Rh", "Rh", "Rh", "Rh", "Rh", "Rh", "Rh", "Rh", "Rh", "Rh", "Rh", "Rh", "Rh", "Rh", "Rh", "Rh", "Rh", "Rh", "Rh", "Rh", "Rh", "Rh", "Rh", "Rh", "Rh", "Rh", "Rh", "Li", "Rh", "Rh", "Rh", "Rh", "Rh", "Rh", "Rh", "Rh", "Rh", "Rh", "Rh", "Rh", "Rh", "Rh", "Rh", "Rh", "Rh", "Rh", "Rh", "Rh", "Rh", "Rh", "Rh", "Rh", "Rh", "Rh", "Rh", "Rh", "Rh", "Rh", "Rh"], "cell": [[8.060381, 0.0, 0.0], [0.0, 8.060381, 0.0], [0.0, 0.0, 20.782022]], "positions": [[3.35181, 7.566362, 16.046185], [4.702941, 1.855464, 16.631104], [3.359214, 4.050144, 17.310131], [4.702941, 6.280243, 17.958047], [3.348025, 0.473802, 18.542799], [4.702941, 2.691843, 19.185121], [3.362778, 4.924353, 19.844753], [4.702941, 7.199542, 20.447122], [0.672751, 1.37287, 0.330746], [2.015876, 3.58394, 0.957558], [0.672751, 5.836334, 1.53939], [2.017709, 0.019196, 2.204641], [0.672751, 2.202073, 2.87592], [2.014799, 4.547268, 3.459056], [0.672751, 6.702923, 4.018991], [2.01621, 2.676309, 5.108826], [1.976205, 5.43358, 15.506749], [3.35754, 1.403829, 14.417206], [2.025151, 3.565558, 13.85051], [3.351066, 5.898545, 13.296161], [2.009157, 8.080376, 12.623074], [3.363349, 2.265033, 11.937663], [2.019918, 4.519933, 11.344659], [3.358431, 6.740215, 10.723275], [2.012163, 0.900981, 10.076343], [3.361388, 3.17412, 9.458546], [2.016045, 5.39977, 8.808656], [3.358699, 7.616989, 8.173703], [2.015796, 1.806027, 7.58447], [3.360489, 4.055447, 6.925762], [2.015522, 6.238665, 6.248229], [3.359943, 0.517507, 5.663707], [6.054072, 7.566362, 16.046185], [7.387424, 1.852766, 16.630474], [6.046668, 4.050144, 17.310131], [7.400526, 6.297749, 17.965445], [6.057857, 0.473802, 18.542799], [7.390896, 2.698876, 19.189421], [6.043104, 4.924353, 19.844753], [7.394868, 7.204611, 20.44747], [3.359034, 1.361763, 0.315708], [4.702941, 3.587862, 0.94074], [3.359592, 5.835751, 1.546789], [4.702941, 0.022406, 2.202254], [3.362559, 2.20423, 2.883006], [4.702941, 4.542516, 3.459567], [3.360188, 6.701674, 4.020349], [4.702941, 2.676295, 5.111839], [4.702941, 5.420781, 15.502793], [6.048342, 1.403829, 14.417206], [4.702941, 3.55473, 13.855925], [6.054816, 5.898545, 13.296161], [4.702941, 8.077713, 12.607844], [6.042533, 2.265033, 11.937663], [4.702941, 4.522414, 11.358617], [6.047452, 6.740215, 10.723275], [4.702941, 0.895992, 10.070662], [6.044495, 3.17412, 9.458546], [4.702941, 5.400444, 8.813774], [6.047184, 7.616989, 8.173703], [4.702941, 1.804015, 7.58383], [6.045393, 4.055447, 6.925762], [4.702941, 6.239257, 6.248451], [6.04594, 0.517507, 5.663707], [0.672751, 7.573309, 15.991904], [2.018459, 1.852766, 16.630474], [0.672751, 4.053153, 17.30958], [2.005356, 6.297749, 17.965445], [0.672751, 0.478013, 18.534043], [2.014987, 2.698876, 19.189421], [0.672751, 4.923813, 19.837288], [2.011015, 7.204611, 20.44747], [6.046849, 1.361763, 0.315708], [7.390006, 3.58394, 0.957558], [6.046291, 5.835751, 1.546789], [7.388173, 0.019196, 2.204641], [6.043324, 2.20423, 2.883006], [7.391084, 4.547268, 3.459056], [6.045694, 6.701674, 4.020349], [7.389672, 2.676309, 5.108826], [7.429678, 5.43358, 15.506749], [0.672751, 1.435704, 14.445217], [7.380731, 3.565558, 13.85051], [0.672751, 5.883551, 13.265696], [7.396726, 8.080376, 12.623074], [0.672751, 2.278724, 11.960163], [7.385964, 4.519933, 11.344659], [0.672751, 6.739763, 10.721329], [7.393719, 0.900981, 10.076343], [0.672751, 3.173083, 9.462257], [7.389837, 5.39977, 8.808656], [0.672751, 7.61707, 8.17568], [7.390086, 1.806027, 7.58447], [0.672751, 4.053818, 6.924348], [7.39036, 6.238665, 6.248229], [0.672751, 0.51662, 5.666215]]}}, {"cell": "Σ9(221) tilt boundary with one Li", "site": "in place of one Rh, 0.1 Å from site 3, with like sites only 2.69 Å apart, 12 neighbours at 2.62–3.18 Å and the next at 3.63", "energy_from_the_grain_eV": -0.065, "k_mesh": [4, 4, 2], "energy_eV": -609646.5126015678, "stress_GPa": [[0.4665, -0.0, 0.0], [-0.0, -0.2074, -0.2675], [0.0, -0.2675, -0.3055]], "total_site_moment_bohr_magnetons": 0.0, "start_made_by": "relaxation in the learned potential PET-OMat", "start_angstrom": {"symbols": ["Rh", "Li", "Rh", "Rh", "Rh", "Rh", "Rh", "Rh", "Rh", "Rh", "Rh", "Rh", "Rh", "Rh", "Rh", "Rh", "Rh", "Rh", "Rh", "Rh", "Rh", "Rh", "Rh", "Rh", "Rh", "Rh", "Rh", "Rh", "Rh", "Rh", "Rh", "Rh", "Rh", "Rh", "Rh", "Rh", "Rh", "Rh", "Rh", "Rh", "Rh", "Rh", "Rh", "Rh", "Rh", "Rh", "Rh", "Rh", "Rh", "Rh", "Rh", "Rh", "Rh", "Rh", "Rh", "Rh", "Rh", "Rh", "Rh", "Rh", "Rh", "Rh", "Rh", "Rh", "Rh", "Rh", "Rh", "Rh", "Rh", "Rh", "Rh", "Rh", "Rh", "Rh", "Rh", "Rh", "Rh", "Rh", "Rh", "Rh", "Rh", "Rh", "Rh", "Rh", "Rh", "Rh", "Rh", "Rh", "Rh", "Rh", "Rh", "Rh", "Rh", "Rh", "Rh", "Rh"], "cell": [[8.060381, 0.0, 0.0], [0.0, 8.060381, 0.0], [0.0, 0.0, 20.782022]], "positions": [[3.363944, 7.583647, 16.05224], [4.702941, 1.944312, 16.600806], [3.353484, 4.074962, 17.34321], [4.702941, 6.319128, 17.967346], [3.368335, 0.518749, 18.53462], [4.702941, 2.715323, 19.200851], [3.361251, 4.944519, 19.845705], [4.702941, 7.221375, 20.445344], [0.672751, 1.374778, 0.315986], [2.016727, 3.592959, 0.954202], [0.672751, 5.850937, 1.535406], [2.016917, 0.030956, 2.207736], [0.672751, 2.214695, 2.876054], [2.015466, 4.553086, 3.463808], [0.672751, 6.709855, 4.016359], [2.014639, 2.667423, 5.106004], [2.02275, 5.437013, 15.498744], [3.36906, 1.363952, 14.416033], [2.022628, 3.524842, 13.897074], [3.360496, 5.87519, 13.271308], [2.0167, 8.060517, 12.593064], [3.359033, 2.254674, 11.94289], [2.016585, 4.500213, 11.358975], [3.360658, 6.720211, 10.710409], [2.015864, 0.888531, 10.066306], [3.35849, 3.1622, 9.455613], [2.014211, 5.385887, 8.808654], [3.359031, 7.604976, 8.17164], [2.015726, 1.795472, 7.581605], [3.359587, 4.041075, 6.923166], [2.01593, 6.225005, 6.243744], [3.359327, 0.510969, 5.667774], [6.041939, 7.583647, 16.05224], [7.38259, 1.902223, 16.619343], [6.052398, 4.074962, 17.34321], [7.390819, 6.323873, 17.975106], [6.037548, 0.518749, 18.53462], [7.381906, 2.712778, 19.185869], [6.044631, 4.944519, 19.845705], [7.392003, 7.215421, 20.458663], [3.359928, 1.374671, 0.315126], [4.702941, 3.595214, 0.959322], [3.359462, 5.846189, 1.547471], [4.702941, 0.030345, 2.199612], [3.358794, 2.211671, 2.880774], [4.702941, 4.548008, 3.454851], [3.361137, 6.709613, 4.018859], [4.702941, 2.669119, 5.107509], [4.702941, 5.406632, 15.503], [6.036822, 1.363952, 14.416033], [4.702941, 3.530624, 13.852476], [6.045386, 5.87519, 13.271308], [4.702941, 8.065157, 12.605519], [6.046849, 2.254674, 11.94289], [4.702941, 4.502565, 11.343384], [6.045224, 6.720211, 10.710409], [4.702941, 0.885205, 10.068905], [6.047392, 3.1622, 9.455613], [4.702941, 5.385291, 8.805734], [6.046851, 7.604976, 8.17164], [4.702941, 1.794374, 7.58171], [6.046296, 4.041075, 6.923166], [4.702941, 6.22604, 6.244091], [6.046555, 0.510969, 5.667774], [0.672751, 7.589982, 16.059428], [2.023292, 1.902223, 16.619343], [0.672751, 4.060392, 17.30739], [2.015063, 6.323873, 17.975106], [0.672751, 0.494958, 18.542606], [2.023977, 2.712778, 19.185869], [0.672751, 4.933327, 19.842122], [2.013879, 7.215421, 20.458663], [6.045955, 1.374671, 0.315126], [7.389156, 3.592959, 0.954202], [6.046421, 5.846189, 1.547471], [7.388965, 0.030956, 2.207736], [6.047088, 2.211671, 2.880774], [7.390417, 4.553086, 3.463808], [6.044745, 6.709613, 4.018859], [7.391243, 2.667423, 5.106004], [7.383133, 5.437013, 15.498744], [0.672751, 1.373366, 14.414415], [7.383255, 3.524842, 13.897074], [0.672751, 5.873592, 13.273238], [7.389182, 8.060517, 12.593064], [0.672751, 2.25572, 11.949733], [7.389298, 4.500213, 11.358975], [0.672751, 6.728035, 10.727052], [7.390018, 0.888531, 10.066306], [0.672751, 3.163048, 9.460903], [7.391672, 5.385887, 8.808654], [0.672751, 7.603307, 8.171963], [7.390156, 1.795472, 7.581605], [0.672751, 4.042063, 6.926031], [7.389952, 6.225005, 6.243744], [0.672751, 0.509353, 5.668524]]}, "relaxed_by_dft_angstrom": {"symbols": ["Rh", "Li", "Rh", "Rh", "Rh", "Rh", "Rh", "Rh", "Rh", "Rh", "Rh", "Rh", "Rh", "Rh", "Rh", "Rh", "Rh", "Rh", "Rh", "Rh", "Rh", "Rh", "Rh", "Rh", "Rh", "Rh", "Rh", "Rh", "Rh", "Rh", "Rh", "Rh", "Rh", "Rh", "Rh", "Rh", "Rh", "Rh", "Rh", "Rh", "Rh", "Rh", "Rh", "Rh", "Rh", "Rh", "Rh", "Rh", "Rh", "Rh", "Rh", "Rh", "Rh", "Rh", "Rh", "Rh", "Rh", "Rh", "Rh", "Rh", "Rh", "Rh", "Rh", "Rh", "Rh", "Rh", "Rh", "Rh", "Rh", "Rh", "Rh", "Rh", "Rh", "Rh", "Rh", "Rh", "Rh", "Rh", "Rh", "Rh", "Rh", "Rh", "Rh", "Rh", "Rh", "Rh", "Rh", "Rh", "Rh", "Rh", "Rh", "Rh", "Rh", "Rh", "Rh", "Rh"], "cell": [[8.060381, 0.0, 0.0], [0.0, 8.060381, 0.0], [0.0, 0.0, 20.782022]], "positions": [[3.365207, 7.585249, 16.051037], [4.702941, 1.941895, 16.604603], [3.354595, 4.070025, 17.338078], [4.702941, 6.326842, 17.97019], [3.369424, 0.520567, 18.528416], [4.702941, 2.71722, 19.205181], [3.362468, 4.943189, 19.841095], [4.702941, 7.218496, 20.445656], [0.672751, 1.378464, 0.316938], [2.017487, 3.594069, 0.952494], [0.672751, 5.850736, 1.534844], [2.016879, 0.034233, 2.209682], [0.672751, 2.218209, 2.877031], [2.017707, 4.553945, 3.462045], [0.672751, 6.706621, 4.016819], [2.014224, 2.66931, 5.106449], [2.02127, 5.436708, 15.496078], [3.371317, 1.3698, 14.419403], [2.021129, 3.519358, 13.899583], [3.363474, 5.872913, 13.272846], [2.01441, 8.054918, 12.598358], [3.35733, 2.254614, 11.949878], [2.015526, 4.497733, 11.358948], [3.36003, 6.719559, 10.713351], [2.016044, 0.887177, 10.069011], [3.359272, 3.161494, 9.457027], [2.01467, 5.386472, 8.808874], [3.359582, 7.606563, 8.173929], [2.015022, 1.795823, 7.582503], [3.360773, 4.042598, 6.921169], [2.016777, 6.227169, 6.244105], [3.359734, 0.512448, 5.66919], [6.040676, 7.585249, 16.051037], [7.372634, 1.904907, 16.614307], [6.051288, 4.070025, 17.338078], [7.39207, 6.328402, 17.972342], [6.036459, 0.520567, 18.528416], [7.381313, 2.708227, 19.180448], [6.043414, 4.943189, 19.841095], [7.390055, 7.213546, 20.458841], [3.35977, 1.374269, 0.313049], [4.702941, 3.596249, 0.965662], [3.357061, 5.847005, 1.545495], [4.702941, 0.0323, 2.196006], [3.358831, 2.212677, 2.880447], [4.702941, 4.549558, 3.452248], [3.362166, 6.712025, 4.01753], [4.702941, 2.670114, 5.106654], [4.702941, 5.40709, 15.507074], [6.034566, 1.3698, 14.419403], [4.702941, 3.533115, 13.846601], [6.042409, 5.872913, 13.272846], [4.702941, 8.061636, 12.611213], [6.048553, 2.254614, 11.949878], [4.702941, 4.504286, 11.341229], [6.045853, 6.719559, 10.713351], [4.702941, 0.886853, 10.075389], [6.046611, 3.161494, 9.457027], [4.702941, 5.385261, 8.806229], [6.046301, 7.606563, 8.173929], [4.702941, 1.794409, 7.584103], [6.045109, 4.042598, 6.921169], [4.702941, 6.227679, 6.24335], [6.046149, 0.512448, 5.66919], [0.672751, 7.584207, 16.054668], [2.033248, 1.904907, 16.614307], [0.672751, 4.059891, 17.307225], [2.013812, 6.328402, 17.972342], [0.672751, 0.493992, 18.542765], [2.024569, 2.708227, 19.180448], [0.672751, 4.932616, 19.835887], [2.015828, 7.213546, 20.458841], [6.046113, 1.374269, 0.313049], [7.388396, 3.594069, 0.952494], [6.048821, 5.847005, 1.545495], [7.389004, 0.034233, 2.209682], [6.047052, 2.212677, 2.880447], [7.388176, 4.553945, 3.462045], [6.043716, 6.712025, 4.01753], [7.391659, 2.66931, 5.106449], [7.384612, 5.436708, 15.496078], [0.672751, 1.369909, 14.416999], [7.384753, 3.519358, 13.899583], [0.672751, 5.864714, 13.27061], [7.391472, 8.054918, 12.598358], [0.672751, 2.252977, 11.951549], [7.390356, 4.497733, 11.358948], [0.672751, 6.726182, 10.730901], [7.389838, 0.887177, 10.069011], [0.672751, 3.162119, 9.460506], [7.391213, 5.386472, 8.808874], [0.672751, 7.602745, 8.173432], [7.39086, 1.795823, 7.582503], [0.672751, 4.043512, 6.926529], [7.389106, 6.227169, 6.244105], [0.672751, 0.509178, 5.669039]]}}, {"cell": "Σ9(221) tilt boundary with one Li", "site": "in place of one Rh, 0.1 Å from site 4, with like sites only 2.69 Å apart, 11 neighbours at 2.61–2.75 Å and the next at 3.64", "energy_from_the_grain_eV": -0.013, "k_mesh": [4, 4, 2], "energy_eV": -609646.4594190124, "stress_GPa": [[0.4245, -0.0, 0.0], [-0.0, -0.2494, -0.0613], [0.0, -0.0613, -0.1654]], "total_site_moment_bohr_magnetons": 0.0, "start_made_by": "relaxation in the learned potential PET-OMat", "start_angstrom": {"symbols": ["Rh", "Rh", "Rh", "Rh", "Rh", "Rh", "Rh", "Rh", "Rh", "Rh", "Rh", "Rh", "Rh", "Rh", "Rh", "Rh", "Rh", "Rh", "Rh", "Rh", "Rh", "Rh", "Rh", "Rh", "Rh", "Rh", "Rh", "Rh", "Rh", "Rh", "Rh", "Rh", "Rh", "Rh", "Rh", "Rh", "Rh", "Rh", "Rh", "Rh", "Rh", "Rh", "Rh", "Rh", "Rh", "Rh", "Rh", "Rh", "Rh", "Rh", "Rh", "Rh", "Rh", "Rh", "Rh", "Rh", "Rh", "Rh", "Rh", "Rh", "Rh", "Rh", "Rh", "Rh", "Rh", "Rh", "Li", "Rh", "Rh", "Rh", "Rh", "Rh", "Rh", "Rh", "Rh", "Rh", "Rh", "Rh", "Rh", "Rh", "Rh", "Rh", "Rh", "Rh", "Rh", "Rh", "Rh", "Rh", "Rh", "Rh", "Rh", "Rh", "Rh", "Rh", "Rh", "Rh"], "cell": [[8.060381, 0.0, 0.0], [0.0, 8.060381, 0.0], [0.0, 0.0, 20.782022]], "positions": [[3.362057, 7.596466, 16.07208], [4.702941, 1.895678, 16.624918], [3.360913, 4.066888, 17.305287], [4.702941, 6.301863, 17.975321], [3.358188, 0.504525, 18.562134], [4.702941, 2.70592, 19.182799], [3.351178, 4.931869, 19.832255], [4.702941, 7.210908, 20.450682], [0.672751, 1.380232, 0.313408], [2.01335, 3.597525, 0.950808], [0.672751, 5.845985, 1.555712], [2.01641, 0.036629, 2.205327], [0.672751, 2.220976, 2.873892], [2.018086, 4.55467, 3.474814], [0.672751, 6.713191, 4.011227], [2.015286, 2.66312, 5.107231], [2.017866, 5.467147, 15.493315], [3.361196, 1.383024, 14.41171], [2.013766, 3.542014, 13.896727], [3.356631, 5.869795, 13.259738], [2.015804, 8.065481, 12.601666], [3.358627, 2.25683, 11.94879], [2.01441, 4.497395, 11.353833], [3.359338, 6.721722, 10.715813], [2.015783, 0.887085, 10.071006], [3.3599, 3.16123, 9.459619], [2.01583, 5.383609, 8.80677], [3.359335, 7.602705, 8.172747], [2.016015, 1.793057, 7.583631], [3.359511, 4.039645, 6.924127], [2.016302, 6.222551, 6.239521], [3.359817, 0.509021, 5.67005], [6.043825, 7.596466, 16.07208], [7.38664, 1.858769, 16.642833], [6.04497, 4.066888, 17.305287], [7.396301, 6.296086, 17.974456], [6.047695, 0.504525, 18.562134], [7.399381, 2.734918, 19.177033], [6.054704, 4.931869, 19.832255], [7.392801, 7.214409, 20.454027], [3.356326, 1.381599, 0.317919], [4.702941, 3.595513, 0.952477], [3.358542, 5.84084, 1.544411], [4.702941, 0.039312, 2.182987], [3.359434, 2.218437, 2.8802], [4.702941, 4.55524, 3.468697], [3.362536, 6.717417, 4.011788], [4.702941, 2.664973, 5.107188], [4.702941, 5.463682, 15.497391], [6.044687, 1.383024, 14.41171], [4.702941, 3.548588, 13.881233], [6.049252, 5.869795, 13.259738], [4.702941, 8.064256, 12.598327], [6.047256, 2.25683, 11.94879], [4.702941, 4.502503, 11.355827], [6.046545, 6.721722, 10.715813], [4.702941, 0.887103, 10.069862], [6.045982, 3.16123, 9.459619], [4.702941, 5.383914, 8.80654], [6.046548, 7.602705, 8.172747], [4.702941, 1.793978, 7.58431], [6.046371, 4.039645, 6.924127], [4.702941, 6.22228, 6.238559], [6.046065, 0.509021, 5.67005], [0.672751, 7.581767, 16.078088], [2.019242, 1.858769, 16.642833], [0.672751, 4.043946, 17.220902], [2.009581, 6.296086, 17.974456], [0.672751, 0.512772, 18.557502], [2.006502, 2.734918, 19.177033], [0.672751, 4.937212, 19.830839], [2.013081, 7.214409, 20.454027], [6.049557, 1.381599, 0.317919], [7.392533, 3.597525, 0.950808], [6.047341, 5.84084, 1.544411], [7.389472, 0.036629, 2.205327], [6.046449, 2.218437, 2.8802], [7.387797, 4.55467, 3.474814], [6.043347, 6.717417, 4.011788], [7.390597, 2.66312, 5.107231], [7.388016, 5.467147, 15.493315], [0.672751, 1.378904, 14.42392], [7.392117, 3.542014, 13.896727], [0.672751, 5.874675, 13.273083], [7.390078, 8.065481, 12.601666], [0.672751, 2.255817, 11.954652], [7.391473, 4.497395, 11.353833], [0.672751, 6.721142, 10.717078], [7.3901, 0.887085, 10.071006], [0.672751, 3.15999, 9.460269], [7.390052, 5.383609, 8.80677], [0.672751, 7.601864, 8.173004], [7.389868, 1.793057, 7.583631], [0.672751, 4.039106, 6.924667], [7.38958, 6.222551, 6.239521], [0.672751, 0.506801, 5.670439]]}, "relaxed_by_dft_angstrom": {"symbols": ["Rh", "Rh", "Rh", "Rh", "Rh", "Rh", "Rh", "Rh", "Rh", "Rh", "Rh", "Rh", "Rh", "Rh", "Rh", "Rh", "Rh", "Rh", "Rh", "Rh", "Rh", "Rh", "Rh", "Rh", "Rh", "Rh", "Rh", "Rh", "Rh", "Rh", "Rh", "Rh", "Rh", "Rh", "Rh", "Rh", "Rh", "Rh", "Rh", "Rh", "Rh", "Rh", "Rh", "Rh", "Rh", "Rh", "Rh", "Rh", "Rh", "Rh", "Rh", "Rh", "Rh", "Rh", "Rh", "Rh", "Rh", "Rh", "Rh", "Rh", "Rh", "Rh", "Rh", "Rh", "Rh", "Rh", "Li", "Rh", "Rh", "Rh", "Rh", "Rh", "Rh", "Rh", "Rh", "Rh", "Rh", "Rh", "Rh", "Rh", "Rh", "Rh", "Rh", "Rh", "Rh", "Rh", "Rh", "Rh", "Rh", "Rh", "Rh", "Rh", "Rh", "Rh", "Rh", "Rh"], "cell": [[8.060381, 0.0, 0.0], [0.0, 8.060381, 0.0], [0.0, 0.0, 20.782022]], "positions": [[3.363994, 7.590209, 16.065645], [4.702941, 1.893206, 16.62406], [3.359333, 4.062365, 17.311201], [4.702941, 6.300037, 17.967405], [3.361044, 0.501487, 18.561569], [4.702941, 2.695973, 19.178991], [3.34961, 4.929196, 19.827626], [4.702941, 7.206432, 20.44988], [0.672751, 1.376384, 0.31576], [2.011602, 3.595347, 0.948347], [0.672751, 5.845837, 1.562571], [2.016248, 0.036003, 2.206248], [0.672751, 2.226705, 2.873138], [2.019248, 4.553779, 3.472568], [0.672751, 6.713131, 4.012066], [2.0153, 2.666131, 5.10926], [2.011657, 5.453019, 15.500467], [3.359225, 1.393989, 14.414929], [2.01463, 3.546947, 13.882428], [3.355259, 5.874639, 13.268139], [2.016559, 8.069087, 12.605778], [3.360612, 2.255954, 11.94494], [2.014807, 4.50142, 11.355317], [3.358241, 6.724992, 10.720557], [2.016124, 0.887872, 10.070525], [3.360188, 3.163935, 9.45976], [2.016087, 5.386017, 8.808649], [3.358517, 7.604091, 8.172883], [2.015481, 1.793662, 7.584599], [3.359151, 4.042885, 6.925947], [2.016959, 6.222567, 6.237854], [3.359776, 0.511879, 5.667886], [6.041889, 7.590209, 16.065645], [7.39306, 1.853968, 16.645054], [6.04655, 4.062365, 17.311201], [7.397339, 6.294866, 17.970379], [6.044839, 0.501487, 18.561569], [7.402693, 2.734752, 19.171179], [6.056272, 4.929196, 19.827626], [7.393853, 7.212086, 20.451274], [3.35753, 1.376438, 0.319976], [4.702941, 3.59381, 0.949652], [3.358183, 5.838215, 1.541835], [4.702941, 0.03983, 2.18544], [3.358013, 2.219437, 2.881972], [4.702941, 4.554414, 3.463313], [3.364798, 6.71654, 4.011203], [4.702941, 2.671305, 5.109372], [4.702941, 5.450896, 15.501617], [6.046657, 1.393989, 14.414929], [4.702941, 3.547777, 13.872903], [6.050624, 5.874639, 13.268139], [4.702941, 8.066281, 12.605227], [6.045271, 2.255954, 11.94494], [4.702941, 4.508339, 11.359314], [6.047641, 6.724992, 10.720557], [4.702941, 0.885325, 10.068721], [6.045695, 3.163935, 9.45976], [4.702941, 5.386472, 8.81024], [6.047365, 7.604091, 8.172883], [4.702941, 1.795107, 7.585042], [6.046731, 4.042885, 6.925947], [4.702941, 6.224993, 6.241081], [6.046106, 0.511879, 5.667886], [0.672751, 7.572865, 16.062676], [2.012822, 1.853968, 16.645054], [0.672751, 4.035347, 17.231866], [2.008544, 6.294866, 17.970379], [0.672751, 0.513676, 18.554018], [2.00319, 2.734752, 19.171179], [0.672751, 4.940016, 19.828996], [2.012029, 7.212086, 20.451274], [6.048353, 1.376438, 0.319976], [7.394281, 3.595347, 0.948347], [6.0477, 5.838215, 1.541835], [7.389634, 0.036003, 2.206248], [6.047869, 2.219437, 2.881972], [7.386635, 4.553779, 3.472568], [6.041085, 6.71654, 4.011203], [7.390583, 2.666131, 5.10926], [7.394225, 5.453019, 15.500467], [0.672751, 1.392559, 14.424807], [7.391253, 3.546947, 13.882428], [0.672751, 5.885338, 13.282291], [7.389323, 8.069087, 12.605778], [0.672751, 2.255183, 11.953893], [7.391076, 4.50142, 11.355317], [0.672751, 6.723485, 10.720428], [7.389758, 0.887872, 10.070525], [0.672751, 3.161256, 9.461403], [7.389796, 5.386017, 8.808649], [0.672751, 7.602152, 8.175325], [7.390402, 1.793662, 7.584599], [0.672751, 4.042345, 6.925485], [7.388924, 6.222567, 6.237854], [0.672751, 0.509017, 5.670165]]}}, {"cell": "Σ9(221) tilt boundary with one Li", "site": "interstitial, with like sites only 2.69 Å apart, 8 neighbours at 2.17–2.48 Å and the next at 3.33", "energy_from_the_grain_eV": 0.26, "k_mesh": [4, 4, 2], "energy_eV": -616061.4012729381, "stress_GPa": [[-0.5256, -0.0, -0.0], [-0.0, -1.6701, 0.0034], [-0.0, 0.0034, -3.0386]], "total_site_moment_bohr_magnetons": 0.0, "start_made_by": "relaxation in the learned potential PET-OMat", "start_angstrom": {"symbols": ["Rh", "Rh", "Rh", "Rh", "Rh", "Rh", "Rh", "Rh", "Rh", "Rh", "Rh", "Rh", "Rh", "Rh", "Rh", "Rh", "Rh", "Rh", "Rh", "Rh", "Rh", "Rh", "Rh", "Rh", "Rh", "Rh", "Rh", "Rh", "Rh", "Rh", "Rh", "Rh", "Rh", "Rh", "Rh", "Rh", "Rh", "Rh", "Rh", "Rh", "Rh", "Rh", "Rh", "Rh", "Rh", "Rh", "Rh", "Rh", "Rh", "Rh", "Rh", "Rh", "Rh", "Rh", "Rh", "Rh", "Rh", "Rh", "Rh", "Rh", "Rh", "Rh", "Rh", "Rh", "Rh", "Rh", "Rh", "Rh", "Rh", "Rh", "Rh", "Rh", "Rh", "Rh", "Rh", "Rh", "Rh", "Rh", "Rh", "Rh", "Rh", "Rh", "Rh", "Rh", "Rh", "Rh", "Rh", "Rh", "Rh", "Rh", "Rh", "Rh", "Rh", "Rh", "Rh", "Rh", "Li"], "cell": [[8.060381, 0.0, 0.0], [0.0, 8.060381, 0.0], [0.0, 0.0, 20.782022]], "positions": [[3.294628, 7.639816, 16.225612], [4.702471, 1.878325, 16.635004], [3.349545, 4.067693, 17.340269], [4.702471, 6.297627, 18.012401], [3.361938, 0.511305, 18.624604], [4.702471, 2.720338, 19.218813], [3.357999, 4.931615, 19.874579], [4.702471, 7.211542, 20.487537], [0.672281, 1.374345, 0.341233], [2.016195, 3.587285, 0.984767], [0.672281, 5.838878, 1.564691], [2.015668, 0.029148, 2.220913], [0.672281, 2.207103, 2.894372], [2.015279, 4.5533, 3.481321], [0.672281, 6.707613, 4.021555], [2.014354, 2.674124, 5.106862], [2.030596, 5.461422, 15.501931], [3.337399, 1.412476, 14.417303], [2.007384, 3.578533, 13.84033], [3.346842, 5.827072, 13.198881], [2.021062, 8.074234, 12.5944], [3.35005, 2.277132, 11.916761], [2.003466, 4.507601, 11.306623], [3.351644, 6.732643, 10.676802], [2.014354, 0.899574, 10.048919], [3.356186, 3.175464, 9.425173], [2.012572, 5.398682, 8.783831], [3.355518, 7.616163, 8.142524], [2.014129, 1.801438, 7.563331], [3.357696, 4.055794, 6.906114], [2.014509, 6.235386, 6.235043], [3.358358, 0.522699, 5.640352], [6.110314, 7.639816, 16.225612], [7.387144, 1.892861, 16.648366], [6.055398, 4.067693, 17.340269], [7.400555, 6.287335, 18.02103], [6.043005, 0.511305, 18.624604], [7.392574, 2.719448, 19.219924], [6.046943, 4.931615, 19.874579], [7.392678, 7.212416, 20.483673], [3.35777, 1.378938, 0.348201], [4.702471, 3.590618, 0.978604], [3.358405, 5.839557, 1.563316], [4.702471, 0.028865, 2.222067], [3.358438, 2.206709, 2.899778], [4.702471, 4.555084, 3.474256], [3.358464, 6.705328, 4.020732], [4.702471, 2.679336, 5.100686], [4.702471, 5.365288, 15.532473], [6.067543, 1.412476, 14.417303], [4.702471, 3.541355, 13.839132], [6.0581, 5.827072, 13.198881], [4.702471, 8.149979, 12.400981], [6.054892, 2.277132, 11.916761], [4.702471, 4.510639, 11.314577], [6.053299, 6.732643, 10.676802], [4.702471, 0.922972, 9.979607], [6.048756, 3.175464, 9.425173], [4.702471, 5.397887, 8.780722], [6.049424, 7.616163, 8.142524], [4.702471, 1.812234, 7.546253], [6.047246, 4.055794, 6.906114], [4.702471, 6.237708, 6.233504], [6.046584, 0.522699, 5.640352], [0.672281, 7.594884, 16.08369], [2.017798, 1.892861, 16.648366], [0.672281, 4.066684, 17.32633], [2.004387, 6.287335, 18.02103], [0.672281, 0.502676, 18.58335], [2.012369, 2.719448, 19.219924], [0.672281, 4.925344, 19.881239], [2.012265, 7.212416, 20.483673], [6.047173, 1.378938, 0.348201], [7.388748, 3.587285, 0.984767], [6.046537, 5.839557, 1.563316], [7.389274, 0.029148, 2.220913], [6.046505, 2.206709, 2.899778], [7.389663, 4.5533, 3.481321], [6.046478, 6.705328, 4.020732], [7.390588, 2.674124, 5.106862], [7.374346, 5.461422, 15.501931], [0.672281, 1.397372, 14.40806], [7.397558, 3.578533, 13.84033], [0.672281, 5.895131, 13.262009], [7.383881, 8.074234, 12.5944], [0.672281, 2.265528, 11.925454], [7.401477, 4.507601, 11.306623], [0.672281, 6.744728, 10.695601], [7.390588, 0.899574, 10.048919], [0.672281, 3.16909, 9.428305], [7.39237, 5.398682, 8.783831], [0.672281, 7.618249, 8.154131], [7.390814, 1.801438, 7.563331], [0.672281, 4.051289, 6.903455], [7.390433, 6.235386, 6.235043], [0.672281, 0.519448, 5.650848], [4.702471, 7.419398, 14.455755]]}, "relaxed_by_dft_angstrom": {"symbols": ["Rh", "Rh", "Rh", "Rh", "Rh", "Rh", "Rh", "Rh", "Rh", "Rh", "Rh", "Rh", "Rh", "Rh", "Rh", "Rh", "Rh", "Rh", "Rh", "Rh", "Rh", "Rh", "Rh", "Rh", "Rh", "Rh", "Rh", "Rh", "Rh", "Rh", "Rh", "Rh", "Rh", "Rh", "Rh", "Rh", "Rh", "Rh", "Rh", "Rh", "Rh", "Rh", "Rh", "Rh", "Rh", "Rh", "Rh", "Rh", "Rh", "Rh", "Rh", "Rh", "Rh", "Rh", "Rh", "Rh", "Rh", "Rh", "Rh", "Rh", "Rh", "Rh", "Rh", "Rh", "Rh", "Rh", "Rh", "Rh", "Rh", "Rh", "Rh", "Rh", "Rh", "Rh", "Rh", "Rh", "Rh", "Rh", "Rh", "Rh", "Rh", "Rh", "Rh", "Rh", "Rh", "Rh", "Rh", "Rh", "Rh", "Rh", "Rh", "Rh", "Rh", "Rh", "Rh", "Rh", "Li"], "cell": [[8.060381, 0.0, 0.0], [0.0, 8.060381, 0.0], [0.0, 0.0, 20.782022]], "positions": [[3.284994, 7.642657, 16.211061], [4.702471, 1.86604, 16.648595], [3.348674, 4.061916, 17.338986], [4.702471, 6.300479, 18.003539], [3.361521, 0.503046, 18.624661], [4.702471, 2.715712, 19.22151], [3.358144, 4.932623, 19.869272], [4.702471, 7.209258, 20.4892], [0.672281, 1.373028, 0.341476], [2.016972, 3.587876, 0.983486], [0.672281, 5.836398, 1.566673], [2.015559, 0.029736, 2.220906], [0.672281, 2.209175, 2.891038], [2.015337, 4.553078, 3.483653], [0.672281, 6.708413, 4.021245], [2.013651, 2.67372, 5.107412], [2.033052, 5.449025, 15.50718], [3.34075, 1.424155, 14.416911], [2.009018, 3.583852, 13.832202], [3.345708, 5.838892, 13.202425], [2.018982, 8.081882, 12.59526], [3.350444, 2.278614, 11.915532], [2.002434, 4.51064, 11.306402], [3.350239, 6.736854, 10.679023], [2.017133, 0.901167, 10.048224], [3.357123, 3.176769, 9.425984], [2.01237, 5.400727, 8.785332], [3.354905, 7.616196, 8.142293], [2.014331, 1.802723, 7.56391], [3.357438, 4.057187, 6.907634], [2.01422, 6.23284, 6.23232], [3.358438, 0.523161, 5.640943], [6.119949, 7.642657, 16.211061], [7.385211, 1.88428, 16.652438], [6.056269, 4.061916, 17.338986], [7.398717, 6.29107, 18.016889], [6.043421, 0.503046, 18.624661], [7.39119, 2.715259, 19.219258], [6.046798, 4.932623, 19.869272], [7.392802, 7.20941, 20.484939], [3.357891, 1.377533, 0.349811], [4.702471, 3.591656, 0.977352], [3.357628, 5.83755, 1.563938], [4.702471, 0.030265, 2.223401], [3.358114, 2.208295, 2.900497], [4.702471, 4.555912, 3.476816], [3.358415, 6.70615, 4.020071], [4.702471, 2.679027, 5.10128], [4.702471, 5.353969, 15.529428], [6.064193, 1.424155, 14.416911], [4.702471, 3.550775, 13.82675], [6.059235, 5.838892, 13.202425], [4.702471, 8.139909, 12.423321], [6.054498, 2.278614, 11.915532], [4.702471, 4.514956, 11.313165], [6.054703, 6.736854, 10.679023], [4.702471, 0.921024, 9.986287], [6.04782, 3.176769, 9.425984], [4.702471, 5.399885, 8.781846], [6.050037, 7.616196, 8.142293], [4.702471, 1.811226, 7.546155], [6.047504, 4.057187, 6.907634], [4.702471, 6.237809, 6.231702], [6.046504, 0.523161, 5.640943], [0.672281, 7.581334, 16.062924], [2.019732, 1.88428, 16.652438], [0.672281, 4.060377, 17.327851], [2.006226, 6.29107, 18.016889], [0.672281, 0.496403, 18.581157], [2.013753, 2.715259, 19.219258], [0.672281, 4.924206, 19.877544], [2.01214, 7.20941, 20.484939], [6.047051, 1.377533, 0.349811], [7.387971, 3.587876, 0.983486], [6.047314, 5.83755, 1.563938], [7.389384, 0.029736, 2.220906], [6.046828, 2.208295, 2.900497], [7.389605, 4.553078, 3.483653], [6.046528, 6.70615, 4.020071], [7.391292, 2.67372, 5.107412], [7.37189, 5.449025, 15.50718], [0.672281, 1.409099, 14.411327], [7.395924, 3.583852, 13.832202], [0.672281, 5.905013, 13.272715], [7.385961, 8.081882, 12.59526], [0.672281, 2.266924, 11.922324], [7.402508, 4.51064, 11.306402], [0.672281, 6.748411, 10.699097], [7.387809, 0.901167, 10.048224], [0.672281, 3.169053, 9.427077], [7.392573, 5.400727, 8.785332], [0.672281, 7.618267, 8.154177], [7.390612, 1.802723, 7.56391], [0.672281, 4.051679, 6.904261], [7.390723, 6.23284, 6.23232], [0.672281, 0.518125, 5.6547], [4.702471, 7.412375, 14.467579]]}}, {"cell": "clean Σ5(100) twist boundary", "k_mesh": [4, 4, 2], "energy_eV": -641516.1895458375, "stress_GPa": [[0.8023, 0.0, -0.0], [0.0, 0.8023, -0.0], [-0.0, -0.0, -0.1472]], "total_site_moment_bohr_magnetons": 0.0, "start_made_by": "relaxation in the learned potential PET-OMat", "start_angstrom": {"symbols": ["Rh", "Rh", "Rh", "Rh", "Rh", "Rh", "Rh", "Rh", "Rh", "Rh", "Rh", "Rh", "Rh", "Rh", "Rh", "Rh", "Rh", "Rh", "Rh", "Rh", "Rh", "Rh", "Rh", "Rh", "Rh", "Rh", "Rh", "Rh", "Rh", "Rh", "Rh", "Rh", "Rh", "Rh", "Rh", "Rh", "Rh", "Rh", "Rh", "Rh", "Rh", "Rh", "Rh", "Rh", "Rh", "Rh", "Rh", "Rh", "Rh", "Rh", "Rh", "Rh", "Rh", "Rh", "Rh", "Rh", "Rh", "Rh", "Rh", "Rh", "Rh", "Rh", "Rh", "Rh", "Rh", "Rh", "Rh", "Rh", "Rh", "Rh", "Rh", "Rh", "Rh", "Rh", "Rh", "Rh", "Rh", "Rh", "Rh", "Rh", "Rh", "Rh", "Rh", "Rh", "Rh", "Rh", "Rh", "Rh", "Rh", "Rh", "Rh", "Rh", "Rh", "Rh", "Rh", "Rh", "Rh", "Rh", "Rh", "Rh"], "cell": [[8.060381, -2.686794, 0.0], [2.686794, 8.060381, 0.0], [0.0, 0.0, 19.503282]], "positions": [[8.083359, 2.701958, 15.791338], [2.668111, 2.695696, 15.791338], [2.692072, 5.36479, 15.791338], [8.062528, -2.67476, 15.519738], [8.059397, 0.032864, 15.791338], [9.422802, 4.045449, 17.599945], [4.035563, 4.025347, 17.599945], [6.715907, 1.372307, 17.599945], [1.328668, 1.352205, 17.599945], [1.345544, 4.042224, 17.627482], [0.002148, 0.012033, 0.010569], [8.048191, 0.004111, 0.010569], [8.054606, 2.713164, 0.010569], [2.696864, 2.68449, 0.010569], [2.703279, 5.393543, 0.010569], [1.328668, 1.352205, 1.924476], [1.345544, 4.042224, 1.896938], [9.422802, 4.045449, 1.924476], [4.035563, 4.025347, 1.924476], [6.715907, 1.372307, 1.924476], [2.668111, 2.695696, 3.733082], [2.692072, 5.36479, 3.733082], [5.375735, 2.698827, 4.004682], [8.059397, 0.032864, 3.733082], [8.083359, 2.701958, 3.733082], [2.972624, 6.206444, 13.484723], [7.778846, -0.80879, 13.484723], [7.241705, 2.98251, 13.484723], [9.405925, 1.35543, 13.756323], [3.509765, 2.415144, 13.484723], [7.537876, 1.098317, 11.676117], [1.602657, 2.174174, 11.676117], [9.148812, 3.22348, 11.676117], [3.213594, 4.299337, 11.676117], [5.375735, 2.698827, 11.64858], [9.405925, 1.35543, 9.76221], [3.480039, 2.423431, 9.76221], [2.964337, 6.176718, 9.76221], [7.787133, -0.779064, 9.76221], [7.271431, 2.974223, 9.76221], [3.213594, 4.299337, 7.848304], [8.062528, -2.67476, 7.875841], [7.537876, 1.098317, 7.848304], [1.602657, 2.174174, 7.848304], [9.148812, 3.22348, 7.848304], [7.778846, -0.80879, 6.039697], [7.241705, 2.98251, 6.039697], [9.405925, 1.35543, 5.768097], [3.509765, 2.415144, 6.039697], [2.972624, 6.206444, 6.039697], [2.709772, 0.015165, 15.791338], [8.041698, 5.382489, 15.791338], [5.378866, -0.008797, 15.791338], [5.375735, 2.698827, 15.519738], [5.372603, 5.406451, 15.791338], [4.049214, 1.358655, 17.599945], [6.722357, -1.34824, 17.599945], [4.029113, 6.745894, 17.599945], [6.702255, 4.038999, 17.599945], [4.032338, -1.331364, 17.627482], [5.375735, 2.698827, 0.010569], [5.361397, 5.377698, 0.010569], [2.681018, 0.026371, 0.010569], [8.070451, 5.371283, 0.010569], [5.390072, 0.019956, 0.010569], [6.702255, 4.038999, 1.924476], [4.032338, -1.331364, 1.896938], [4.049214, 1.358655, 1.924476], [6.722357, -1.34824, 1.924476], [4.029113, 6.745894, 1.924476], [8.041698, 5.382489, 3.733082], [5.378866, -0.008797, 3.733082], [8.062528, -2.67476, 4.004682], [5.372603, 5.406451, 3.733082], [2.709772, 0.015165, 3.733082], [5.659418, 0.832857, 13.484723], [5.092052, 4.564797, 13.484723], [1.868117, 0.295716, 13.484723], [4.032338, -1.331364, 13.756323], [8.883352, 5.101938, 13.484723], [4.851082, 6.471904, 11.676117], [6.976245, 4.860968, 11.676117], [3.775225, 0.536686, 11.676117], [5.900388, -1.07425, 11.676117], [8.062528, -2.67476, 11.64858], [4.032338, -1.331364, 9.76221], [8.853626, 5.110225, 9.76221], [5.65113, 0.803131, 9.76221], [5.100339, 4.594523, 9.76221], [1.897844, 0.287429, 9.76221], [5.900388, -1.07425, 7.848304], [5.375735, 2.698827, 7.875841], [4.851082, 6.471904, 7.848304], [6.976245, 4.860968, 7.848304], [3.775225, 0.536686, 7.848304], [5.092052, 4.564797, 6.039697], [1.868117, 0.295716, 6.039697], [4.032338, -1.331364, 5.768097], [8.883352, 5.101938, 6.039697], [5.659418, 0.832857, 6.039697]]}, "relaxed_by_dft_angstrom": {"symbols": ["Rh", "Rh", "Rh", "Rh", "Rh", "Rh", "Rh", "Rh", "Rh", "Rh", "Rh", "Rh", "Rh", "Rh", "Rh", "Rh", "Rh", "Rh", "Rh", "Rh", "Rh", "Rh", "Rh", "Rh", "Rh", "Rh", "Rh", "Rh", "Rh", "Rh", "Rh", "Rh", "Rh", "Rh", "Rh", "Rh", "Rh", "Rh", "Rh", "Rh", "Rh", "Rh", "Rh", "Rh", "Rh", "Rh", "Rh", "Rh", "Rh", "Rh", "Rh", "Rh", "Rh", "Rh", "Rh", "Rh", "Rh", "Rh", "Rh", "Rh", "Rh", "Rh", "Rh", "Rh", "Rh", "Rh", "Rh", "Rh", "Rh", "Rh", "Rh", "Rh", "Rh", "Rh", "Rh", "Rh", "Rh", "Rh", "Rh", "Rh", "Rh", "Rh", "Rh", "Rh", "Rh", "Rh", "Rh", "Rh", "Rh", "Rh", "Rh", "Rh", "Rh", "Rh", "Rh", "Rh", "Rh", "Rh", "Rh", "Rh"], "cell": [[8.060381, -2.686794, 0.0], [2.686794, 8.060381, 0.0], [0.0, 0.0, 19.503282]], "positions": [[8.09272, 2.694908, 15.78222], [2.65875, 2.702746, 15.78222], [2.685023, 5.35543, 15.78222], [8.062528, -2.674761, 15.528626], [8.066447, 0.042224, 15.78222], [9.417969, 4.045945, 17.601695], [4.03606, 4.030181, 17.601695], [6.71541, 1.367473, 17.601695], [1.333501, 1.351709, 17.601695], [1.345544, 4.042224, 17.639641], [0.002147, 0.012033, 0.010569], [8.04953, 7.3e-05, 0.010569], [8.050569, 2.711825, 0.010569], [2.700901, 2.685829, 0.010569], [2.701939, 5.397581, 0.010569], [1.333501, 1.351709, 1.922726], [1.345544, 4.042224, 1.884779], [9.417969, 4.045945, 1.922726], [4.03606, 4.030181, 1.922726], [6.71541, 1.367473, 1.922726], [2.65875, 2.702746, 3.7422], [2.685023, 5.35543, 3.7422], [5.375735, 2.698827, 3.995795], [8.066447, 0.042224, 3.7422], [8.09272, 2.694908, 3.7422], [2.9726, 6.218163, 13.493841], [7.778869, -0.820509, 13.493841], [7.229986, 2.982486, 13.493841], [9.405925, 1.35543, 13.747436], [3.521483, 2.415168, 13.493841], [7.535373, 1.094152, 11.674367], [1.606822, 2.171672, 11.674367], [9.144648, 3.225982, 11.674367], [3.216097, 4.303502, 11.674367], [5.375735, 2.698827, 11.63642], [9.405925, 1.35543, 9.76221], [3.477612, 2.426925, 9.76221], [2.960843, 6.174292, 9.76221], [7.790626, -0.776638, 9.76221], [7.273857, 2.970729, 9.76221], [3.216097, 4.303502, 7.850054], [8.062528, -2.674761, 7.888], [7.535373, 1.094152, 7.850054], [1.606822, 2.171672, 7.850054], [9.144648, 3.225982, 7.850054], [7.778869, -0.820509, 6.030579], [7.229986, 2.982486, 6.030579], [9.405925, 1.35543, 5.776985], [3.521483, 2.415168, 6.030579], [2.9726, 6.218163, 6.030579], [2.719132, 0.008115, 15.78222], [8.032337, 5.389539, 15.78222], [5.371816, -0.018158, 15.78222], [5.375735, 2.698827, 15.528626], [5.379654, 5.415812, 15.78222], [4.044381, 1.359152, 17.601695], [6.722853, -1.343407, 17.601695], [4.028616, 6.741061, 17.601695], [6.707088, 4.038502, 17.601695], [4.032338, -1.331364, 17.639641], [5.375735, 2.698827, 0.010569], [5.362737, 5.373661, 0.010569], [2.676981, 0.025032, 0.010569], [8.074489, 5.372622, 0.010569], [5.388733, 0.023993, 0.010569], [6.707088, 4.038502, 1.922726], [4.032338, -1.331364, 1.884779], [4.044381, 1.359152, 1.922726], [6.722853, -1.343407, 1.922726], [4.028616, 6.741061, 1.922726], [8.032337, 5.389539, 3.7422], [5.371816, -0.018158, 3.7422], [8.062528, -2.674761, 3.995795], [5.379654, 5.415812, 3.7422], [2.719132, 0.008115, 3.7422], [5.659394, 0.844576, 13.493841], [5.092076, 4.553078, 13.493841], [1.856399, 0.295693, 13.493841], [4.032338, -1.331364, 13.747436], [8.895071, 5.101961, 13.493841], [4.84858, 6.46774, 11.674367], [6.98041, 4.858465, 11.674367], [3.77106, 0.539189, 11.674367], [5.90289, -1.070086, 11.674367], [8.062528, -2.674761, 11.63642], [4.032338, -1.331364, 9.76221], [8.8512, 5.113719, 9.76221], [5.647637, 0.800705, 9.76221], [5.103833, 4.596949, 9.76221], [1.90027, 0.283935, 9.76221], [5.90289, -1.070086, 7.850054], [5.375735, 2.698827, 7.888], [4.84858, 6.46774, 7.850054], [6.98041, 4.858465, 7.850054], [3.77106, 0.539189, 7.850054], [5.092076, 4.553078, 6.030579], [1.856399, 0.295693, 6.030579], [4.032338, -1.331364, 5.776985], [8.895071, 5.101961, 6.030579], [5.659394, 0.844576, 6.030579]]}}, {"cell": "Σ5(100) twist boundary with one Li", "site": "in place of one Rh, 0.0 Å from site 2, 12 neighbours at 2.74–2.78 Å and the next at 3.77", "energy_from_the_grain_eV": -0.276, "k_mesh": [4, 4, 2], "energy_eV": -635306.5237031435, "stress_GPa": [[0.7912, 0.0, -0.0], [0.0, 0.7912, -0.0], [-0.0, -0.0, 0.0596]], "total_site_moment_bohr_magnetons": 0.0, "start_made_by": "relaxation in the learned potential PET-OMat", "start_angstrom": {"symbols": ["Rh", "Rh", "Rh", "Rh", "Rh", "Rh", "Rh", "Rh", "Rh", "Rh", "Rh", "Rh", "Rh", "Rh", "Rh", "Rh", "Rh", "Rh", "Rh", "Rh", "Rh", "Rh", "Rh", "Rh", "Rh", "Rh", "Rh", "Rh", "Rh", "Rh", "Rh", "Rh", "Rh", "Rh", "Rh", "Rh", "Rh", "Rh", "Rh", "Rh", "Rh", "Rh", "Rh", "Rh", "Rh", "Rh", "Rh", "Rh", "Rh", "Rh", "Rh", "Rh", "Rh", "Rh", "Rh", "Rh", "Rh", "Rh", "Rh", "Rh", "Rh", "Rh", "Rh", "Rh", "Rh", "Rh", "Rh", "Rh", "Rh", "Rh", "Rh", "Rh", "Rh", "Rh", "Rh", "Rh", "Rh", "Rh", "Rh", "Rh", "Rh", "Rh", "Rh", "Rh", "Rh", "Rh", "Rh", "Rh", "Rh", "Rh", "Rh", "Rh", "Rh", "Rh", "Rh", "Rh", "Rh", "Li", "Rh", "Rh"], "cell": [[8.060381, -2.686794, 0.0], [2.686794, 8.060381, 0.0], [0.0, 0.0, 19.503282]], "positions": [[8.091963, 2.697077, 15.787911], [2.660941, 2.707516, 15.787911], [2.684439, 5.360372, 15.787911], [8.063245, -2.671292, 15.532972], [8.068464, 0.044219, 15.787911], [9.416103, 4.049111, 17.608777], [4.036475, 4.036233, 17.608777], [6.71643, 1.368359, 17.608777], [1.336802, 1.35548, 17.608777], [1.346261, 4.045693, 17.644235], [0.002864, 0.015502, 0.012923], [8.054895, -0.002467, 0.019137], [8.045278, 2.710646, 0.019137], [2.707626, 2.693945, 0.019137], [2.698008, 5.407058, 0.019137], [1.33437, 1.360102, 1.922485], [1.346261, 4.045693, 1.889163], [9.418535, 4.044489, 1.922485], [4.031853, 4.033801, 1.922485], [6.721052, 1.37079, 1.922485], [2.663665, 2.711393, 3.748643], [2.680562, 5.363096, 3.748643], [5.376452, 2.702296, 3.997321], [8.072342, 0.041495, 3.748643], [8.089239, 2.6932, 3.748643], [2.975395, 6.219255, 13.497634], [7.777508, -0.814663, 13.497634], [7.233081, 2.988033, 13.497634], [9.406642, 1.358899, 13.754519], [3.519822, 2.416559, 13.497634], [7.53408, 1.102798, 11.677196], [1.602362, 2.17313, 11.677196], [9.150542, 3.231461, 11.677196], [3.218825, 4.301793, 11.677196], [5.376452, 2.702296, 11.641267], [9.406642, 1.358899, 9.77178], [3.478767, 2.435988, 9.770613], [2.955965, 6.178198, 9.770613], [7.796938, -0.773607, 9.770613], [7.274137, 2.968603, 9.770613], [3.219647, 4.304236, 7.858153], [8.063245, -2.671292, 7.892688], [7.533258, 1.100355, 7.858153], [1.604805, 2.172308, 7.858153], [9.148099, 3.232283, 7.858153], [7.767804, -0.817468, 6.038014], [7.230276, 2.997737, 6.038014], [9.406642, 1.358899, 5.785407], [3.522627, 2.406854, 6.038014], [2.985099, 6.222059, 6.038014], [2.720297, 0.012525, 15.78643], [8.032606, 5.392066, 15.78643], [5.373475, -0.015136, 15.78643], [5.376452, 2.702296, 15.532972], [5.37943, 5.419728, 15.78643], [4.045635, 1.362745, 17.607702], [6.723694, -1.340475, 17.607702], [4.029209, 6.745066, 17.607702], [6.707268, 4.041847, 17.607702], [4.033055, -1.327895, 17.644534], [5.376452, 2.702296, 0.012923], [5.363393, 5.379685, 0.018666], [2.680254, 0.028561, 0.018666], [8.072651, 5.37603, 0.018666], [5.389511, 0.024906, 0.018666], [6.705648, 4.043147, 1.936518], [4.033055, -1.327895, 1.909168], [4.047255, 1.361444, 1.936518], [6.722393, -1.342095, 1.936518], [4.03051, 6.746686, 1.936518], [8.040478, 5.395499, 3.746605], [5.370042, -0.007265, 3.746605], [8.063245, -2.671292, 3.997321], [5.382863, 5.411856, 3.746605], [2.712425, 0.009093, 3.746605], [5.659182, 0.849389, 13.497523], [5.093723, 4.555202, 13.497523], [1.855772, 0.298232, 13.497523], [4.033055, -1.327895, 13.750841], [8.897133, 5.106359, 13.497523], [4.849664, 6.470334, 11.676062], [6.982002, 4.862301, 11.676062], [3.770902, 0.542291, 11.676062], [5.90324, -1.065742, 11.676062], [8.063245, -2.671292, 11.641267], [4.033055, -1.327895, 9.753291], [8.848962, 5.118014, 9.764049], [5.647528, 0.801219, 9.764049], [5.105377, 4.603372, 9.764049], [1.903942, 0.286577, 9.764049], [5.897821, -1.070196, 7.844704], [5.376452, 2.702296, 7.892688], [4.855083, 6.474788, 7.844704], [6.977548, 4.867719, 7.844704], [3.775356, 0.536872, 7.844704], [5.07444, 4.552019, 6.025769], [1.852589, 0.317515, 6.025769], [4.033055, -1.327895, 5.791204], [8.900316, 5.087076, 6.025769], [5.678465, 0.852572, 6.025769]]}, "relaxed_by_dft_angstrom": {"symbols": ["Rh", "Rh", "Rh", "Rh", "Rh", "Rh", "Rh", "Rh", "Rh", "Rh", "Rh", "Rh", "Rh", "Rh", "Rh", "Rh", "Rh", "Rh", "Rh", "Rh", "Rh", "Rh", "Rh", "Rh", "Rh", "Rh", "Rh", "Rh", "Rh", "Rh", "Rh", "Rh", "Rh", "Rh", "Rh", "Rh", "Rh", "Rh", "Rh", "Rh", "Rh", "Rh", "Rh", "Rh", "Rh", "Rh", "Rh", "Rh", "Rh", "Rh", "Rh", "Rh", "Rh", "Rh", "Rh", "Rh", "Rh", "Rh", "Rh", "Rh", "Rh", "Rh", "Rh", "Rh", "Rh", "Rh", "Rh", "Rh", "Rh", "Rh", "Rh", "Rh", "Rh", "Rh", "Rh", "Rh", "Rh", "Rh", "Rh", "Rh", "Rh", "Rh", "Rh", "Rh", "Rh", "Rh", "Rh", "Rh", "Rh", "Rh", "Rh", "Rh", "Rh", "Rh", "Rh", "Rh", "Rh", "Li", "Rh", "Rh"], "cell": [[8.060381, -2.686794, 0.0], [2.686794, 8.060381, 0.0], [0.0, 0.0, 19.503282]], "positions": [[8.089737, 2.697238, 15.789398], [2.663167, 2.707353, 15.789398], [2.684601, 5.362598, 15.789398], [8.063245, -2.671292, 15.536597], [8.068303, 0.041994, 15.789398], [9.415143, 4.049783, 17.608027], [4.037146, 4.037192, 17.608027], [6.715758, 1.367399, 17.608027], [1.337761, 1.354808, 17.608027], [1.346261, 4.045693, 17.641941], [0.002864, 0.015502, 0.016449], [8.053864, 0.000599, 0.019706], [8.048342, 2.711677, 0.019706], [2.704561, 2.692914, 0.019706], [2.69904, 5.403993, 0.019706], [1.332496, 1.3607, 1.924112], [1.346261, 4.045693, 1.894357], [9.420407, 4.043891, 1.924112], [4.031254, 4.031928, 1.924112], [6.72165, 1.372664, 1.924112], [2.665101, 2.70945, 3.749954], [2.682504, 5.364532, 3.749954], [5.376452, 2.702296, 3.991177], [8.0704, 0.040059, 3.749954], [8.087803, 2.695141, 3.749954], [2.97403, 6.217561, 13.49779], [7.778874, -0.81297, 13.49779], [7.234774, 2.986667, 13.49779], [9.406642, 1.358899, 13.752674], [3.51813, 2.417924, 13.49779], [7.535585, 1.101807, 11.676344], [1.603353, 2.174635, 11.676344], [9.14955, 3.229956, 11.676344], [3.217319, 4.302785, 11.676344], [5.376452, 2.702296, 11.641132], [9.406642, 1.358899, 9.770811], [3.480518, 2.437918, 9.768188], [2.954036, 6.179949, 9.768188], [7.798868, -0.775357, 9.768188], [7.272386, 2.966673, 9.768188], [3.223202, 4.302386, 7.855886], [8.063245, -2.671292, 7.887397], [7.529702, 1.102205, 7.855886], [1.602955, 2.168752, 7.855886], [9.149949, 3.235839, 7.855886], [7.757504, -0.811928, 6.038328], [7.235816, 3.008038, 6.038328], [9.406642, 1.358899, 5.798667], [3.517088, 2.396554, 6.038328], [2.9954, 6.216519, 6.038328], [2.719556, 0.013684, 15.786044], [8.033348, 5.390907, 15.786044], [5.374634, -0.014396, 15.786044], [5.376452, 2.702296, 15.536597], [5.37827, 5.418987, 15.786044], [4.045952, 1.362684, 17.608512], [6.723634, -1.340792, 17.608512], [4.02927, 6.745383, 17.608512], [6.706952, 4.041907, 17.608512], [4.033055, -1.327895, 17.643581], [5.376452, 2.702296, 0.016449], [5.362653, 5.379429, 0.01781], [2.679998, 0.029301, 0.01781], [8.072906, 5.37529, 0.01781], [5.390251, 0.025163, 0.01781], [6.705047, 4.044902, 1.935084], [4.033055, -1.327895, 1.907232], [4.047857, 1.359689, 1.935084], [6.720639, -1.342697, 1.935084], [4.032265, 6.747288, 1.935084], [8.039327, 5.393988, 3.750387], [5.371553, -0.008417, 3.750387], [8.063245, -2.671292, 3.991177], [5.381351, 5.413008, 3.750387], [2.713577, 0.010603, 3.750387], [5.658783, 0.849549, 13.496407], [5.094121, 4.555043, 13.496407], [1.855611, 0.297833, 13.496407], [4.033055, -1.327895, 13.745291], [8.897293, 5.106758, 13.496407], [4.848396, 6.469492, 11.675202], [6.982843, 4.861033, 11.675202], [3.770061, 0.543558, 11.675202], [5.904508, -1.064901, 11.675202], [8.063245, -2.671292, 11.641132], [4.033055, -1.327895, 9.756822], [8.848843, 5.118397, 9.763389], [5.647144, 0.8011, 9.763389], [5.10576, 4.603492, 9.763389], [1.904061, 0.286194, 9.763389], [5.89597, -1.076449, 7.845029], [5.376452, 2.702296, 7.887397], [4.856934, 6.48104, 7.845029], [6.971295, 4.869571, 7.845029], [3.781609, 0.53502, 7.845029], [5.075837, 4.553397, 6.024382], [1.853966, 0.316117, 6.024382], [4.033055, -1.327895, 5.802051], [8.898938, 5.088474, 6.024382], [5.677067, 0.851194, 6.024382]]}}, {"cell": "Σ5(100) twist boundary with one Li", "site": "in place of one Rh, 0.1 Å from site 1, with like sites only 2.46 Å apart, 10 neighbours at 2.43–2.77 Å and the next at 3.37", "energy_from_the_grain_eV": -0.177, "k_mesh": [4, 4, 2], "energy_eV": -635306.4220461315, "stress_GPa": [[1.0536, 0.0436, -0.0319], [0.0436, 1.1686, 0.0107], [-0.0319, 0.0107, 0.3821]], "total_site_moment_bohr_magnetons": 0.0, "start_made_by": "relaxation in the learned potential PET-OMat", "start_angstrom": {"symbols": ["Rh", "Rh", "Rh", "Rh", "Rh", "Rh", "Rh", "Rh", "Rh", "Rh", "Rh", "Rh", "Rh", "Rh", "Rh", "Rh", "Rh", "Rh", "Rh", "Rh", "Rh", "Rh", "Rh", "Rh", "Rh", "Rh", "Rh", "Rh", "Rh", "Rh", "Rh", "Rh", "Rh", "Rh", "Rh", "Rh", "Rh", "Rh", "Rh", "Rh", "Rh", "Rh", "Rh", "Rh", "Rh", "Rh", "Rh", "Rh", "Rh", "Rh", "Rh", "Rh", "Rh", "Rh", "Rh", "Rh", "Rh", "Rh", "Rh", "Rh", "Rh", "Rh", "Rh", "Rh", "Rh", "Rh", "Rh", "Rh", "Rh", "Rh", "Rh", "Rh", "Rh", "Rh", "Li", "Rh", "Rh", "Rh", "Rh", "Rh", "Rh", "Rh", "Rh", "Rh", "Rh", "Rh", "Rh", "Rh", "Rh", "Rh", "Rh", "Rh", "Rh", "Rh", "Rh", "Rh", "Rh", "Rh", "Rh", "Rh"], "cell": [[8.060381, -2.686794, 0.0], [2.686794, 8.060381, 0.0], [0.0, 0.0, 19.503282]], "positions": [[8.093347, 2.696127, 15.789804], [2.661744, 2.706699, 15.789703], [2.685135, 5.362095, 15.788754], [8.061348, -2.671653, 15.535376], [8.070372, 0.043658, 15.790985], [9.412181, 4.056541, 17.614322], [4.037816, 4.035024, 17.607143], [6.724244, 1.360754, 17.616392], [1.338099, 1.354821, 17.612203], [1.355687, 4.050628, 17.652472], [0.007783, 0.015536, 0.020813], [8.049372, 0.002951, 0.019445], [8.050523, 2.718615, 0.016322], [2.70385, 2.681555, 0.021831], [2.698387, 5.396705, 0.012456], [1.350581, 1.342943, 1.940138], [1.352429, 4.048524, 1.883099], [9.42083, 4.056744, 1.928722], [4.033586, 4.0306, 1.93415], [6.714777, 1.365694, 1.926682], [2.64314, 2.718077, 3.753691], [2.689578, 5.365272, 3.738493], [5.363887, 2.688961, 3.987193], [8.082004, 0.039978, 3.738314], [8.09329, 2.696727, 3.74324], [2.971102, 6.220976, 13.496564], [7.779061, -0.817452, 13.498501], [7.229583, 2.986775, 13.498885], [9.403954, 1.35951, 13.754057], [3.520219, 2.41956, 13.497951], [7.534031, 1.098272, 11.676048], [1.606341, 2.174818, 11.677396], [9.143752, 3.229142, 11.676842], [3.214859, 4.306491, 11.677279], [5.375625, 2.703328, 11.638503], [9.406213, 1.356277, 9.76091], [3.477243, 2.430487, 9.762066], [2.961656, 6.175914, 9.764007], [7.790967, -0.770988, 9.764922], [7.27457, 2.975036, 9.761331], [3.216791, 4.308303, 7.846171], [8.061975, -2.670831, 7.893999], [7.531507, 1.09609, 7.84677], [1.607198, 2.175066, 7.846105], [9.148074, 3.225316, 7.847802], [7.779392, -0.829134, 6.022865], [7.225627, 2.985857, 6.029764], [9.398523, 1.364134, 5.791655], [3.519945, 2.411428, 6.021526], [2.985672, 6.233281, 6.019998], [2.721188, 0.011556, 15.787216], [8.031511, 5.392318, 15.789343], [5.374774, -0.01498, 15.789062], [5.376732, 2.698735, 15.534888], [5.380252, 5.418039, 15.788196], [4.046954, 1.361355, 17.610851], [6.723972, -1.340106, 17.607761], [4.029519, 6.745407, 17.610299], [6.70108, 4.034609, 17.613292], [4.032221, -1.328522, 17.648605], [5.380589, 2.709063, 0.014359], [5.360233, 5.384642, 0.025565], [2.678175, 0.026776, 0.036094], [8.07643, 5.377494, 0.020681], [5.385409, 0.026881, 0.024351], [6.698211, 4.045418, 1.932081], [4.023053, -1.312607, 1.902942], [4.042134, 1.354751, 1.937374], [6.72619, -1.344341, 1.934917], [4.039209, 6.75827, 1.948082], [8.019116, 5.400673, 3.755512], [5.389928, -0.020569, 3.748248], [8.058572, -2.687057, 3.974804], [5.388373, 5.421158, 3.744417], [2.7705, 0.026855, 3.789025], [5.658626, 0.847766, 13.497265], [5.091235, 4.556923, 13.497818], [1.855967, 0.298826, 13.498302], [4.031884, -1.328498, 13.752169], [8.893749, 5.106059, 13.497487], [4.84881, 6.470323, 11.676707], [6.982313, 4.861265, 11.675334], [3.770784, 0.54349, 11.676738], [5.902772, -1.066842, 11.67692], [8.062861, -2.671478, 11.639365], [4.03254, -1.326974, 9.764165], [8.859064, 5.117294, 9.758289], [5.64649, 0.80642, 9.76345], [5.102705, 4.600649, 9.763248], [1.901192, 0.287157, 9.763599], [5.905017, -1.06462, 7.851754], [5.371696, 2.70138, 7.884617], [4.8522, 6.477848, 7.841427], [6.982202, 4.85764, 7.85747], [3.765104, 0.539852, 7.838349], [5.099015, 4.563174, 6.032787], [1.842415, 0.304799, 6.013192], [4.018994, -1.327157, 5.789257], [8.895206, 5.10142, 6.038708], [5.646952, 0.840308, 6.028801]]}, "relaxed_by_dft_angstrom": {"symbols": ["Rh", "Rh", "Rh", "Rh", "Rh", "Rh", "Rh", "Rh", "Rh", "Rh", "Rh", "Rh", "Rh", "Rh", "Rh", "Rh", "Rh", "Rh", "Rh", "Rh", "Rh", "Rh", "Rh", "Rh", "Rh", "Rh", "Rh", "Rh", "Rh", "Rh", "Rh", "Rh", "Rh", "Rh", "Rh", "Rh", "Rh", "Rh", "Rh", "Rh", "Rh", "Rh", "Rh", "Rh", "Rh", "Rh", "Rh", "Rh", "Rh", "Rh", "Rh", "Rh", "Rh", "Rh", "Rh", "Rh", "Rh", "Rh", "Rh", "Rh", "Rh", "Rh", "Rh", "Rh", "Rh", "Rh", "Rh", "Rh", "Rh", "Rh", "Rh", "Rh", "Rh", "Rh", "Li", "Rh", "Rh", "Rh", "Rh", "Rh", "Rh", "Rh", "Rh", "Rh", "Rh", "Rh", "Rh", "Rh", "Rh", "Rh", "Rh", "Rh", "Rh", "Rh", "Rh", "Rh", "Rh", "Rh", "Rh", "Rh"], "cell": [[8.060381, -2.686794, 0.0], [2.686794, 8.060381, 0.0], [0.0, 0.0, 19.503282]], "positions": [[8.091231, 2.697522, 15.790898], [2.663029, 2.708038, 15.791077], [2.683206, 5.363408, 15.787823], [8.060718, -2.668285, 15.541602], [8.068344, 0.044165, 15.791976], [9.411323, 4.056157, 17.615311], [4.036836, 4.035233, 17.607243], [6.722, 1.364858, 17.617039], [1.335897, 1.355834, 17.61372], [1.35441, 4.05189, 17.652685], [0.007807, 0.016204, 0.024374], [8.043526, 0.00673, 0.019077], [8.049512, 2.721102, 0.016518], [2.701603, 2.68034, 0.022545], [2.697841, 5.394099, 0.012374], [1.347874, 1.34587, 1.939336], [1.352175, 4.048304, 1.885694], [9.423518, 4.056865, 1.928139], [4.030276, 4.028828, 1.936801], [6.713744, 1.368875, 1.930136], [2.645042, 2.715268, 3.75618], [2.687169, 5.372746, 3.737656], [5.361252, 2.67699, 3.979403], [8.086127, 0.035329, 3.737365], [8.094278, 2.697258, 3.743206], [2.972138, 6.219681, 13.497168], [7.779393, -0.816476, 13.499258], [7.232535, 2.985492, 13.498011], [9.403415, 1.358914, 13.750375], [3.519683, 2.419382, 13.499028], [7.535939, 1.098279, 11.676192], [1.606707, 2.173847, 11.676836], [9.145076, 3.229395, 11.676015], [3.215478, 4.305348, 11.676439], [5.375631, 2.703124, 11.639938], [9.40641, 1.35392, 9.757844], [3.476179, 2.42904, 9.763146], [2.962317, 6.17714, 9.76389], [7.789874, -0.773634, 9.76229], [7.275893, 2.974146, 9.759869], [3.219507, 4.308206, 7.848559], [8.060408, -2.670662, 7.882927], [7.531596, 1.098211, 7.848685], [1.605559, 2.172542, 7.84363], [9.15068, 3.225863, 7.845297], [7.772621, -0.819491, 6.02263], [7.226076, 2.982896, 6.028033], [9.40212, 1.360571, 5.798094], [3.516786, 2.411965, 6.027996], [2.987187, 6.223815, 6.023675], [2.718364, 0.014096, 15.789828], [8.032301, 5.394239, 15.788988], [5.376143, -0.011422, 15.791985], [5.377988, 2.700379, 15.535278], [5.379469, 5.416243, 15.788843], [4.046326, 1.362799, 17.612837], [6.722758, -1.338148, 17.61023], [4.0279, 6.745166, 17.610475], [6.701188, 4.036545, 17.614366], [4.031725, -1.326863, 17.646438], [5.379384, 2.712948, 0.017195], [5.360943, 5.38751, 0.026173], [2.677877, 0.026814, 0.033963], [8.077211, 5.378692, 0.019469], [5.382219, 0.027227, 0.028502], [6.696883, 4.048181, 1.933027], [4.018541, -1.314651, 1.910269], [4.045344, 1.354629, 1.936679], [6.723105, -1.346276, 1.935289], [4.038283, 6.756714, 1.949399], [8.016089, 5.399217, 3.755897], [5.39554, -0.018545, 3.74856], [8.067131, -2.685561, 3.970105], [5.38465, 5.419185, 3.746963], [2.766283, 0.030146, 3.769849], [5.65928, 0.845629, 13.497214], [5.093528, 4.558538, 13.497198], [1.858949, 0.297253, 13.498325], [4.032539, -1.329055, 13.749792], [8.894583, 5.10368, 13.498961], [4.84894, 6.46854, 11.676045], [6.983569, 4.860615, 11.674231], [3.770662, 0.542457, 11.676704], [5.903237, -1.067638, 11.677951], [8.063941, -2.670998, 11.641713], [4.03344, -1.328928, 9.762178], [8.857698, 5.116332, 9.759354], [5.647664, 0.804251, 9.764855], [5.103673, 4.599897, 9.761996], [1.900175, 0.285613, 9.761167], [5.903699, -1.068115, 7.8481], [5.36989, 2.700187, 7.885713], [4.854685, 6.481047, 7.839037], [6.982473, 4.856201, 7.854498], [3.767895, 0.538341, 7.842325], [5.104404, 4.561436, 6.036487], [1.853682, 0.301365, 6.010313], [4.019658, -1.320518, 5.785373], [8.899515, 5.101521, 6.032701], [5.642619, 0.84201, 6.032004]]}}, {"cell": "Σ5(100) twist boundary with one Li", "site": "in place of one Rh, 0.0 Å from site 3, with like sites only 2.67 Å apart, 12 neighbours at 2.61–2.78 Å and the next at 3.72", "energy_from_the_grain_eV": -0.089, "k_mesh": [4, 4, 2], "energy_eV": -635306.3354830719, "stress_GPa": [[1.1921, 0.0093, -0.112], [0.0093, 1.1977, 0.0158], [-0.112, 0.0158, 0.2702]], "total_site_moment_bohr_magnetons": 0.0, "start_made_by": "relaxation in the learned potential PET-OMat", "start_angstrom": {"symbols": ["Rh", "Rh", "Rh", "Rh", "Rh", "Rh", "Rh", "Rh", "Rh", "Rh", "Rh", "Rh", "Rh", "Rh", "Rh", "Rh", "Rh", "Li", "Rh", "Rh", "Rh", "Rh", "Rh", "Rh", "Rh", "Rh", "Rh", "Rh", "Rh", "Rh", "Rh", "Rh", "Rh", "Rh", "Rh", "Rh", "Rh", "Rh", "Rh", "Rh", "Rh", "Rh", "Rh", "Rh", "Rh", "Rh", "Rh", "Rh", "Rh", "Rh", "Rh", "Rh", "Rh", "Rh", "Rh", "Rh", "Rh", "Rh", "Rh", "Rh", "Rh", "Rh", "Rh", "Rh", "Rh", "Rh", "Rh", "Rh", "Rh", "Rh", "Rh", "Rh", "Rh", "Rh", "Rh", "Rh", "Rh", "Rh", "Rh", "Rh", "Rh", "Rh", "Rh", "Rh", "Rh", "Rh", "Rh", "Rh", "Rh", "Rh", "Rh", "Rh", "Rh", "Rh", "Rh", "Rh", "Rh", "Rh", "Rh", "Rh"], "cell": [[8.060381, -2.686794, 0.0], [2.686794, 8.060381, 0.0], [0.0, 0.0, 19.503282]], "positions": [[8.088913, 2.702062, 15.789878], [2.649706, 2.703534, 15.791233], [2.679779, 5.359596, 15.791314], [8.063182, -2.672909, 15.53873], [8.063798, 0.048654, 15.785184], [9.414199, 4.052725, 17.622563], [4.035728, 4.036801, 17.609346], [6.711274, 1.371168, 17.609559], [1.332337, 1.360714, 17.611118], [1.341554, 4.050274, 17.649309], [-0.000537, 0.016547, 0.015687], [8.045761, 0.005579, 0.020673], [8.049567, 2.723522, 0.017539], [2.692519, 2.690704, 0.018169], [2.693461, 5.403507, 0.016258], [1.314786, 1.34282, 1.931844], [1.345207, 4.059625, 1.887725], [9.436021, 4.075538, 1.913107], [4.014879, 4.054404, 1.931623], [6.727694, 1.396792, 1.936599], [2.651181, 2.713961, 3.746368], [2.664826, 5.380196, 3.724263], [5.371555, 2.714447, 4.001716], [8.065365, 0.051497, 3.746647], [8.111481, 2.732873, 3.728064], [2.975237, 6.216807, 13.500175], [7.781981, -0.822501, 13.498583], [7.23014, 2.982069, 13.499467], [9.405921, 1.355756, 13.754837], [3.522495, 2.414376, 13.500885], [7.537579, 1.092631, 11.679698], [1.610112, 2.169639, 11.678984], [9.147625, 3.224665, 11.680063], [3.219066, 4.30187, 11.679732], [5.378115, 2.696071, 11.641394], [9.410131, 1.354097, 9.766758], [3.481988, 2.424029, 9.76577], [2.964772, 6.173014, 9.765644], [7.793631, -0.778973, 9.76534], [7.277893, 2.968426, 9.766208], [3.221238, 4.302413, 7.852712], [8.068136, -2.678354, 7.888053], [7.539225, 1.094531, 7.854529], [1.611865, 2.170421, 7.856036], [9.151267, 3.223178, 7.851715], [7.785465, -0.817723, 6.036816], [7.238803, 2.982126, 6.027287], [9.404969, 1.356023, 5.778737], [3.522952, 2.415139, 6.031714], [2.97446, 6.212223, 6.022032], [2.723558, 0.011939, 15.791737], [8.032971, 5.398578, 15.790322], [5.37506, -0.003398, 15.794976], [5.363217, 2.710215, 15.540947], [5.375804, 5.422882, 15.78446], [4.041256, 1.367714, 17.610659], [6.721719, -1.338342, 17.611394], [4.024043, 6.74686, 17.608925], [6.704631, 4.044734, 17.609084], [4.026954, -1.323295, 17.646552], [5.373385, 2.712988, 0.018233], [5.3557, 5.384914, 0.019745], [2.673387, 0.027663, 0.020269], [8.069082, 5.377919, 0.009499], [5.392177, 0.031751, 0.019538], [6.719091, 4.0426, 1.932258], [4.048695, -1.336156, 1.89323], [4.04445, 1.370385, 1.928983], [6.711107, -1.35099, 1.931381], [4.012674, 6.752002, 1.934055], [8.043773, 5.38751, 3.737524], [5.374929, -0.005438, 3.74116], [8.063013, -2.670777, 4.001912], [5.374602, 5.426243, 3.749342], [2.721332, 0.011421, 3.745645], [5.660779, 0.842711, 13.499963], [5.095682, 4.552266, 13.497585], [1.859197, 0.293526, 13.499301], [4.034483, -1.33094, 13.754602], [8.896383, 5.101568, 13.501032], [4.850475, 6.466342, 11.677942], [6.983368, 4.856312, 11.678406], [3.773907, 0.537183, 11.679188], [5.905084, -1.072333, 11.678812], [8.064546, -2.676506, 11.641209], [4.036157, -1.334155, 9.763971], [8.855304, 5.11198, 9.765298], [5.650167, 0.798087, 9.765271], [5.107397, 4.594613, 9.765593], [1.904099, 0.282152, 9.765963], [5.907423, -1.073741, 7.85062], [5.379971, 2.695714, 7.890146], [4.852198, 6.464097, 7.851359], [6.986454, 4.852836, 7.851117], [3.775159, 0.534438, 7.848886], [5.098235, 4.549663, 6.034212], [1.861077, 0.295472, 6.035959], [4.039766, -1.333995, 5.776332], [8.90335, 5.096112, 6.024789], [5.665407, 0.844168, 6.031762]]}, "relaxed_by_dft_angstrom": {"symbols": ["Rh", "Rh", "Rh", "Rh", "Rh", "Rh", "Rh", "Rh", "Rh", "Rh", "Rh", "Rh", "Rh", "Rh", "Rh", "Rh", "Rh", "Li", "Rh", "Rh", "Rh", "Rh", "Rh", "Rh", "Rh", "Rh", "Rh", "Rh", "Rh", "Rh", "Rh", "Rh", "Rh", "Rh", "Rh", "Rh", "Rh", "Rh", "Rh", "Rh", "Rh", "Rh", "Rh", "Rh", "Rh", "Rh", "Rh", "Rh", "Rh", "Rh", "Rh", "Rh", "Rh", "Rh", "Rh", "Rh", "Rh", "Rh", "Rh", "Rh", "Rh", "Rh", "Rh", "Rh", "Rh", "Rh", "Rh", "Rh", "Rh", "Rh", "Rh", "Rh", "Rh", "Rh", "Rh", "Rh", "Rh", "Rh", "Rh", "Rh", "Rh", "Rh", "Rh", "Rh", "Rh", "Rh", "Rh", "Rh", "Rh", "Rh", "Rh", "Rh", "Rh", "Rh", "Rh", "Rh", "Rh", "Rh", "Rh", "Rh"], "cell": [[8.060381, -2.686794, 0.0], [2.686794, 8.060381, 0.0], [0.0, 0.0, 19.503282]], "positions": [[8.084573, 2.706067, 15.791034], [2.651072, 2.706543, 15.792575], [2.6806, 5.362355, 15.793727], [8.064714, -2.669104, 15.546208], [8.061858, 0.051578, 15.784091], [9.410845, 4.054502, 17.625832], [4.040051, 4.037515, 17.606672], [6.709059, 1.368454, 17.609694], [1.332343, 1.367967, 17.610655], [1.341885, 4.054555, 17.64745], [-0.007685, 0.014591, 0.02162], [8.043751, 0.006767, 0.020351], [8.052439, 2.727613, 0.021897], [2.687909, 2.692285, 0.019414], [2.686912, 5.406683, 0.019697], [1.308353, 1.337536, 1.931989], [1.341447, 4.066267, 1.894826], [9.435586, 4.07546, 1.921868], [4.00731, 4.056715, 1.927489], [6.727348, 1.40255, 1.930757], [2.648918, 2.712163, 3.74417], [2.661159, 5.377898, 3.724714], [5.371683, 2.710069, 3.992317], [8.059787, 0.053791, 3.749911], [8.099276, 2.736047, 3.726527], [2.976948, 6.2123, 13.500756], [7.784178, -0.823828, 13.498082], [7.233851, 2.977768, 13.497889], [9.407312, 1.353538, 13.750904], [3.522613, 2.410727, 13.502509], [7.538621, 1.090542, 11.679183], [1.611789, 2.16719, 11.677608], [9.148993, 3.223006, 11.679764], [3.221449, 4.300038, 11.680171], [5.379523, 2.693046, 11.641619], [9.4121, 1.351567, 9.767477], [3.483321, 2.42253, 9.764317], [2.966772, 6.170579, 9.765144], [7.795263, -0.782452, 9.764711], [7.278513, 2.967004, 9.765121], [3.222773, 4.301153, 7.851102], [8.069221, -2.680937, 7.884444], [7.539922, 1.092756, 7.855047], [1.61231, 2.169445, 7.855852], [9.15439, 3.219338, 7.850908], [7.788659, -0.816668, 6.037354], [7.244799, 2.982145, 6.029912], [9.408996, 1.356918, 5.783641], [3.523424, 2.41434, 6.027938], [2.983703, 6.212571, 6.021224], [2.722209, 0.017714, 15.793536], [8.032253, 5.404338, 15.792634], [5.374216, 9.2e-05, 15.798116], [5.362405, 2.711483, 15.545171], [5.37363, 5.424699, 15.784467], [4.039178, 1.369427, 17.614036], [6.721589, -1.337667, 17.609916], [4.020656, 6.749874, 17.609319], [6.704534, 4.046737, 17.61009], [4.018565, -1.319361, 17.646019], [5.371494, 2.716191, 0.017052], [5.351061, 5.388332, 0.019603], [2.67174, 0.029905, 0.023581], [8.070042, 5.374426, 0.013547], [5.393998, 0.032144, 0.019981], [6.717735, 4.047068, 1.933948], [4.051921, -1.337042, 1.892632], [4.042091, 1.371125, 1.928836], [6.709981, -1.351929, 1.930206], [4.006947, 6.75375, 1.938987], [8.043022, 5.394245, 3.735468], [5.37374, -0.004721, 3.738175], [8.063419, -2.667019, 3.992075], [5.372261, 5.425037, 3.750453], [2.71885, 0.009149, 3.745867], [5.661191, 0.839331, 13.500143], [5.098476, 4.551878, 13.497189], [1.861819, 0.289718, 13.497385], [4.036303, -1.3292, 13.747124], [8.897464, 5.099749, 13.503183], [4.852537, 6.464178, 11.677968], [6.984246, 4.853703, 11.67901], [3.776161, 0.535049, 11.678025], [5.907291, -1.075105, 11.677845], [8.066288, -2.678228, 11.64189], [4.038404, -1.338925, 9.762484], [8.85788, 5.109784, 9.763333], [5.650728, 0.795054, 9.764065], [5.109107, 4.59138, 9.764513], [1.906619, 0.280219, 9.763572], [5.909185, -1.075515, 7.847911], [5.380593, 2.693389, 7.886878], [4.855768, 6.462248, 7.850897], [6.988549, 4.848767, 7.848518], [3.777346, 0.532775, 7.846697], [5.099166, 4.549052, 6.03327], [1.864397, 0.297943, 6.036621], [4.041362, -1.331515, 5.783751], [8.902991, 5.096353, 6.024079], [5.669937, 0.842513, 6.030603]]}}], "run_times": ["r²SCAN equation of state in the DFT code (1 atoms): 7 s on 16 vCPUs (AMD EPYC).", "vibrations with the learned potential PET-OMat (108 atoms): 112 s on 16 vCPUs (AMD EPYC).", "search for sites, and vibrations, with the learned potential PET-OMat, 4 runs (88 to 108 atoms): 115 to 251 s each on 16 vCPUs (AMD EPYC).", "r²SCAN relaxation, 15 runs (88 to 108 atoms): 40 to 524 s each on 16 vCPUs (AMD EPYC, Intel Xeon).", "search for the boundary's structure with the learned potential PET-OMat, 3 runs (88 to 100 atoms): 59 to 96 s each on 16 vCPUs (AMD EPYC)."]}